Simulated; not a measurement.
{"material": "Mn in Ir at 850 K", "family": "solutes at the grain boundaries of liners, plugs and other chip metals", "design": {"metal": "Ir", "solute": "Mn", "kelvin": 850}, "subject": "A solute's segregation to high-angle grain boundaries of a metal", "method": "The DFT code: r²SCAN with PAW at 420 eV and Gaussian smearing of 0.2 eV, extrapolated to none, with spin where the host is Co, and a starting spin on solutes that may keep one. One solute lies in a crystal of 96 to 128 atoms, or at one of three high-angle boundaries in a periodic bicrystal of 80 to 112. The learned potential PET-OMat (or PET-MAD, for Ti, and for O and F in Co, Mo and W) picks up to four sites at each, and DFT relaxes them. The boundaries' widths, the harmonic vibrations and the thermal expansion come from such a potential. White and Coghlan's isotherm combines the sites. Each energy is corrected, from DFT's stress, for the strain that the cell would release if the grain could swell or the boundary widen. The boundary's stiffness is the potential's.", "check_against_measurements": {"summary": "No usable free energy of one solute was found measured in any of these metals, so the checks are on others. On fourteen pairs in Cu, Ni, Al, Pt and Nb, the change between two solutes was 0.28 eV off, against 0.46 for predicting no change, and on ten in Fe it was 0.55 against 0.35, mostly since P and S were 1.1 and 0.7 eV too strong, with nearly every large change in the right direction. The measured values were about 0.6 of ours, so the error grows with the strength. Four pairs in hcp metals were checked, which is too few for a verdict. Ca and Y in Mg (−0.37 and −0.25 eV) were near the −0.32 and −0.27 that we derived from single boundaries' profiles (Mouhib 2024, whose own value from the peak is about −0.16, and Robson 2016). Co and Cr in Zr were too strong by 1.2 and 0.5 eV, against tracer diffusion's −0.07 and 0 (Corvalán Moya 2007), and the cause is unchecked. In an as-grown Ru film, which needn't be at equilibrium, one impurity that segregates in our calculation wasn't enriched at the boundaries (Wang and co-workers). Nothing checks the deepest site or the added volume, and the clean boundaries' energies, which the reports print, failed a check against hot metals, by threefold in W and Mo.", "properties": {"free energy of segregation to the boundaries": {"bar": "unchecked", "least_change_taken_as_resolved": "0.7 eV"}}, "failed": {"a clean boundary's energy": "an error in a change of 0.60 in the logarithm, against a bar of 0.30 and 0.50 for predicting no change"}}, "limits": "Three ordered boundaries stand for a polycrystal's. The sites fill independently, so solutes neither attract nor repel one another, beyond their own images 5 to 10 Å away. Whether the solute would dissolve or precipitate isn't tested. A site is set aside if the boundary rebuilds around it and stays so without the solute. In the small cell one grain can slide about 1 Å towards a solute. Such sites are kept, and their number is rough. A solute with no preference comes out near −0.05 eV, since the sites that are counted can make several monolayers. The boundaries in Ti, hcp Co and Au include twins or other boundaries of low energy, since some that are more general rebuild in the potential. r²SCAN in the DFT code gives hcp Co a fault of −75 mJ/m², against a measured 27 (Korner 1983), and magnetises Pd, which is held nonmagnetic here. The causes are unchecked. A solute with spin starts from one state in each cell, and no lower one is sought. In test cells of non-magnetic metals, of which only Cu's had a grain boundary, other starts lowered none by more than 0.13 eV, except Co in Au (0.7 eV). At the twist boundaries of Ti and hcp Co, the k-mesh lacks some of the cell's symmetry along its long axis, which the DFT code may warn of. The effect wasn't measured.", "values": [{"property": "volume that one dissolved atom adds", "value": -0.903, "unit": "Å³"}, {"property": "free energy of segregation to the boundaries", "value": -0.116, "unit": "eV"}, {"property": "segregation energy at the deepest site that was calculated", "value": -0.207, "unit": "eV"}], "free_energy_of_segregation_eV_by_kelvin": {"400": -0.13, "500": -0.125, "600": -0.121, "700": -0.119, "800": -0.117, "900": -0.115}, "report": "Ir is fcc here, with a = 3.844 Å and a bulk modulus of 377 GPa.\nIn the grain, Mn (in place of one Ir, 12 neighbours at 2.71 Å and the next at 3.83, +3.5 µB) changes the volume by -0.90 Å³, or -6% of one Ir atom's. The learned potential PET-OMat relaxed that cell, and r²SCAN relaxed it further.\nThe energy to move one Mn from the grain to each site, without vibrations, so that a negative one attracts it. The learned potential PET-OMat picked and first relaxed these sites, and r²SCAN in the DFT code relaxed them further wherever its forces asked for that. A site's number names a place in that clean boundary, and is the same for every solute in this metal. Its count can take in other sites that are nearly alike.\n  Σ5(210) tilt, clean 1.67 J/m² at 0 K:\n    -0.21 eV, counted as 6.1 sites/nm² (in place of one Ir, 0.0 Å from site 7, 12 neighbours at 2.57–2.89 Å and the next at 3.76, +3.5 µB)\n    -0.11 eV, counted as 6.1 sites/nm² (in place of one Ir, 0.1 Å from site 2, 10 neighbours at 2.38–2.92 Å and the next at 3.69, +3.4 µB)\n    -0.08 eV, counted as 6.1 sites/nm² (in place of one Ir, 0.0 Å from site 6, 12 neighbours at 2.59–2.94 Å and the next at 3.77, +3.5 µB)\n  Σ9(221) tilt, clean 1.33 J/m² at 0 K:\n    -0.16 eV, counted as 9.0 sites/nm² (in place of one Ir, 0.0 Å from site 6, with like sites only 2.70 Å apart, 12 neighbours at 2.65–2.74 Å and the next at 3.78, +3.6 µB)\n    -0.12 eV, counted as 9.0 sites/nm² (in place of one Ir, 0.1 Å from site 2, with like sites only 2.72 Å apart, 10 neighbours at 2.52–2.78 Å and the next at 3.26, +3.5 µB)\n    -0.05 eV, counted as 9.0 sites/nm² (in place of one Ir, 0.0 Å from site 5, with like sites only 2.72 Å apart, 12 neighbours at 2.64–2.72 Å and the next at 3.80, +3.4 µB)\n  Σ5(100) twist, clean 1.35 J/m² at 0 K:\n    -0.21 eV, counted as 5.4 sites/nm² (in place of one Ir, 0.0 Å from site 2, 12 neighbours at 2.76–2.85 Å and the next at 3.83, +3.9 µB)\n    -0.07 eV, counted as 21.7 sites/nm² (in place of one Ir, 0.0 Å from site 3, with like sites only 2.70 Å apart, 12 neighbours at 2.63–2.86 Å and the next at 3.79, +3.5 µB)\n    +0.14 eV, counted as 2.7 sites/nm² (in place of one Ir, 0.0 Å from site 4, 12 neighbours at 2.70–2.72 Å and the next at 3.82, +3.5 µB)\nTo the three boundaries together, at 850 K and a quarter of a monolayer, the free energy of segregation is -0.12 eV. It would be -0.17 without the vibrations and thermal expansion, which are the learned potential's, on the structures that it relaxed.", "cells": [{"cell": "clean grain", "k_mesh": [6, 6, 6], "energy_eV": -1290461.7079003535, "stress_GPa": [[-0.1337, -0.0, -0.0], [-0.0, -0.1337, 0.0], [-0.0, 0.0, -0.1337]], "total_site_moment_bohr_magnetons": 0.0, "start_made_by": "the ideal lattice", "start_angstrom": {"symbols": ["Ir", "Ir", "Ir", "Ir", "Ir", "Ir", "Ir", "Ir", "Ir", "Ir", "Ir", "Ir", "Ir", "Ir", "Ir", "Ir", "Ir", "Ir", "Ir", "Ir", "Ir", "Ir", "Ir", "Ir", "Ir", "Ir", "Ir", "Ir", "Ir", "Ir", "Ir", "Ir", "Ir", "Ir", "Ir", "Ir", "Ir", "Ir", "Ir", "Ir", "Ir", "Ir", "Ir", "Ir", "Ir", "Ir", "Ir", "Ir", "Ir", "Ir", "Ir", "Ir", "Ir", "Ir", "Ir", "Ir", "Ir", "Ir", "Ir", "Ir", "Ir", "Ir", "Ir", "Ir", "Ir", "Ir", "Ir", "Ir", "Ir", "Ir", "Ir", "Ir", "Ir", "Ir", "Ir", "Ir", "Ir", "Ir", "Ir", "Ir", "Ir", "Ir", "Ir", "Ir", "Ir", "Ir", "Ir", "Ir", "Ir", "Ir", "Ir", "Ir", "Ir", "Ir", "Ir", "Ir", "Ir", "Ir", "Ir", "Ir", "Ir", "Ir", "Ir", "Ir", "Ir", "Ir", "Ir", "Ir"], "cell": [[11.5329, 0.0, 0.0], [0.0, 11.5329, 0.0], [0.0, 0.0, 11.5329]], "positions": [[0.0, 0.0, 0.0], [0.0, 1.92215, 1.92215], [1.92215, 0.0, 1.92215], [1.92215, 1.92215, 0.0], [0.0, 0.0, 3.8443], [0.0, 1.92215, 5.76645], [1.92215, 0.0, 5.76645], [1.92215, 1.92215, 3.8443], [0.0, 0.0, 7.6886], [0.0, 1.92215, 9.61075], [1.92215, 0.0, 9.61075], [1.92215, 1.92215, 7.6886], [0.0, 3.8443, 0.0], [0.0, 5.76645, 1.92215], [1.92215, 3.8443, 1.92215], [1.92215, 5.76645, 0.0], [0.0, 3.8443, 3.8443], [0.0, 5.76645, 5.76645], [1.92215, 3.8443, 5.76645], [1.92215, 5.76645, 3.8443], [0.0, 3.8443, 7.6886], [0.0, 5.76645, 9.61075], [1.92215, 3.8443, 9.61075], [1.92215, 5.76645, 7.6886], [0.0, 7.6886, 0.0], [0.0, 9.61075, 1.92215], [1.92215, 7.6886, 1.92215], [1.92215, 9.61075, 0.0], [0.0, 7.6886, 3.8443], [0.0, 9.61075, 5.76645], [1.92215, 7.6886, 5.76645], [1.92215, 9.61075, 3.8443], [0.0, 7.6886, 7.6886], [0.0, 9.61075, 9.61075], [1.92215, 7.6886, 9.61075], [1.92215, 9.61075, 7.6886], [3.8443, 0.0, 0.0], [3.8443, 1.92215, 1.92215], [5.76645, 0.0, 1.92215], [5.76645, 1.92215, 0.0], [3.8443, 0.0, 3.8443], [3.8443, 1.92215, 5.76645], [5.76645, 0.0, 5.76645], [5.76645, 1.92215, 3.8443], [3.8443, 0.0, 7.6886], [3.8443, 1.92215, 9.61075], [5.76645, 0.0, 9.61075], [5.76645, 1.92215, 7.6886], [3.8443, 3.8443, 0.0], [3.8443, 5.76645, 1.92215], [5.76645, 3.8443, 1.92215], [5.76645, 5.76645, 0.0], [3.8443, 3.8443, 3.8443], [3.8443, 5.76645, 5.76645], [5.76645, 3.8443, 5.76645], [5.76645, 5.76645, 3.8443], [3.8443, 3.8443, 7.6886], [3.8443, 5.76645, 9.61075], [5.76645, 3.8443, 9.61075], [5.76645, 5.76645, 7.6886], [3.8443, 7.6886, 0.0], [3.8443, 9.61075, 1.92215], [5.76645, 7.6886, 1.92215], [5.76645, 9.61075, 0.0], [3.8443, 7.6886, 3.8443], [3.8443, 9.61075, 5.76645], [5.76645, 7.6886, 5.76645], [5.76645, 9.61075, 3.8443], [3.8443, 7.6886, 7.6886], [3.8443, 9.61075, 9.61075], [5.76645, 7.6886, 9.61075], [5.76645, 9.61075, 7.6886], [7.6886, 0.0, 0.0], [7.6886, 1.92215, 1.92215], [9.61075, 0.0, 1.92215], [9.61075, 1.92215, 0.0], [7.6886, 0.0, 3.8443], [7.6886, 1.92215, 5.76645], [9.61075, 0.0, 5.76645], [9.61075, 1.92215, 3.8443], [7.6886, 0.0, 7.6886], [7.6886, 1.92215, 9.61075], [9.61075, 0.0, 9.61075], [9.61075, 1.92215, 7.6886], [7.6886, 3.8443, 0.0], [7.6886, 5.76645, 1.92215], [9.61075, 3.8443, 1.92215], [9.61075, 5.76645, 0.0], [7.6886, 3.8443, 3.8443], [7.6886, 5.76645, 5.76645], [9.61075, 3.8443, 5.76645], [9.61075, 5.76645, 3.8443], [7.6886, 3.8443, 7.6886], [7.6886, 5.76645, 9.61075], [9.61075, 3.8443, 9.61075], [9.61075, 5.76645, 7.6886], [7.6886, 7.6886, 0.0], [7.6886, 9.61075, 1.92215], [9.61075, 7.6886, 1.92215], [9.61075, 9.61075, 0.0], [7.6886, 7.6886, 3.8443], [7.6886, 9.61075, 5.76645], [9.61075, 7.6886, 5.76645], [9.61075, 9.61075, 3.8443], [7.6886, 7.6886, 7.6886], [7.6886, 9.61075, 9.61075], [9.61075, 7.6886, 9.61075], [9.61075, 9.61075, 7.6886]]}, "relaxed_by_dft_angstrom": {"symbols": ["Ir", "Ir", "Ir", "Ir", "Ir", "Ir", "Ir", "Ir", "Ir", "Ir", "Ir", "Ir", "Ir", "Ir", "Ir", "Ir", "Ir", "Ir", "Ir", "Ir", "Ir", "Ir", "Ir", "Ir", "Ir", "Ir", "Ir", "Ir", "Ir", "Ir", "Ir", "Ir", "Ir", "Ir", "Ir", "Ir", "Ir", "Ir", "Ir", "Ir", "Ir", "Ir", "Ir", "Ir", "Ir", "Ir", "Ir", "Ir", "Ir", "Ir", "Ir", "Ir", "Ir", "Ir", "Ir", "Ir", "Ir", "Ir", "Ir", "Ir", "Ir", "Ir", "Ir", "Ir", "Ir", "Ir", "Ir", "Ir", "Ir", "Ir", "Ir", "Ir", "Ir", "Ir", "Ir", "Ir", "Ir", "Ir", "Ir", "Ir", "Ir", "Ir", "Ir", "Ir", "Ir", "Ir", "Ir", "Ir", "Ir", "Ir", "Ir", "Ir", "Ir", "Ir", "Ir", "Ir", "Ir", "Ir", "Ir", "Ir", "Ir", "Ir", "Ir", "Ir", "Ir", "Ir", "Ir", "Ir"], "cell": [[11.5329, 0.0, 0.0], [0.0, 11.5329, 0.0], [0.0, 0.0, 11.5329]], "positions": [[-0.0, -0.0, -0.0], [-0.0, 1.92215, 1.92215], [1.92215, -0.0, 1.92215], [1.92215, 1.92215, -0.0], [-0.0, -0.0, 3.8443], [-0.0, 1.92215, 5.76645], [1.92215, -0.0, 5.76645], [1.92215, 1.92215, 3.8443], [-0.0, -0.0, 7.6886], [-0.0, 1.92215, 9.61075], [1.92215, -0.0, 9.61075], [1.92215, 1.92215, 7.6886], [-0.0, 3.8443, -0.0], [-0.0, 5.76645, 1.92215], [1.92215, 3.8443, 1.92215], [1.92215, 5.76645, -0.0], [-0.0, 3.8443, 3.8443], [-0.0, 5.76645, 5.76645], [1.92215, 3.8443, 5.76645], [1.92215, 5.76645, 3.8443], [-0.0, 3.8443, 7.6886], [-0.0, 5.76645, 9.61075], [1.92215, 3.8443, 9.61075], [1.92215, 5.76645, 7.6886], [-0.0, 7.6886, -0.0], [-0.0, 9.61075, 1.92215], [1.92215, 7.6886, 1.92215], [1.92215, 9.61075, -0.0], [-0.0, 7.6886, 3.8443], [-0.0, 9.61075, 5.76645], [1.92215, 7.6886, 5.76645], [1.92215, 9.61075, 3.8443], [-0.0, 7.6886, 7.6886], [-0.0, 9.61075, 9.61075], [1.92215, 7.6886, 9.61075], [1.92215, 9.61075, 7.6886], [3.8443, -0.0, -0.0], [3.8443, 1.92215, 1.92215], [5.76645, -0.0, 1.92215], [5.76645, 1.92215, -0.0], [3.8443, -0.0, 3.8443], [3.8443, 1.92215, 5.76645], [5.76645, -0.0, 5.76645], [5.76645, 1.92215, 3.8443], [3.8443, -0.0, 7.6886], [3.8443, 1.92215, 9.61075], [5.76645, -0.0, 9.61075], [5.76645, 1.92215, 7.6886], [3.8443, 3.8443, -0.0], [3.8443, 5.76645, 1.92215], [5.76645, 3.8443, 1.92215], [5.76645, 5.76645, -0.0], [3.8443, 3.8443, 3.8443], [3.8443, 5.76645, 5.76645], [5.76645, 3.8443, 5.76645], [5.76645, 5.76645, 3.8443], [3.8443, 3.8443, 7.6886], [3.8443, 5.76645, 9.61075], [5.76645, 3.8443, 9.61075], [5.76645, 5.76645, 7.6886], [3.8443, 7.6886, -0.0], [3.8443, 9.61075, 1.92215], [5.76645, 7.6886, 1.92215], [5.76645, 9.61075, -0.0], [3.8443, 7.6886, 3.8443], [3.8443, 9.61075, 5.76645], [5.76645, 7.6886, 5.76645], [5.76645, 9.61075, 3.8443], [3.8443, 7.6886, 7.6886], [3.8443, 9.61075, 9.61075], [5.76645, 7.6886, 9.61075], [5.76645, 9.61075, 7.6886], [7.6886, -0.0, -0.0], [7.6886, 1.92215, 1.92215], [9.61075, -0.0, 1.92215], [9.61075, 1.92215, -0.0], [7.6886, -0.0, 3.8443], [7.6886, 1.92215, 5.76645], [9.61075, -0.0, 5.76645], [9.61075, 1.92215, 3.8443], [7.6886, -0.0, 7.6886], [7.6886, 1.92215, 9.61075], [9.61075, -0.0, 9.61075], [9.61075, 1.92215, 7.6886], [7.6886, 3.8443, -0.0], [7.6886, 5.76645, 1.92215], [9.61075, 3.8443, 1.92215], [9.61075, 5.76645, -0.0], [7.6886, 3.8443, 3.8443], [7.6886, 5.76645, 5.76645], [9.61075, 3.8443, 5.76645], [9.61075, 5.76645, 3.8443], [7.6886, 3.8443, 7.6886], [7.6886, 5.76645, 9.61075], [9.61075, 3.8443, 9.61075], [9.61075, 5.76645, 7.6886], [7.6886, 7.6886, -0.0], [7.6886, 9.61075, 1.92215], [9.61075, 7.6886, 1.92215], [9.61075, 9.61075, -0.0], [7.6886, 7.6886, 3.8443], [7.6886, 9.61075, 5.76645], [9.61075, 7.6886, 5.76645], [9.61075, 9.61075, 3.8443], [7.6886, 7.6886, 7.6886], [7.6886, 9.61075, 9.61075], [9.61075, 7.6886, 9.61075], [9.61075, 9.61075, 7.6886]]}}, {"cell": "grain with one Mn", "site": "in place of one Ir, 12 neighbours at 2.71 Å and the next at 3.83, +3.5 µB", "energy_from_the_grain_eV": 0.0, "dft_version": "0.2.0", "k_mesh": [6, 6, 6], "energy_eV": -1282417.9313735655, "stress_GPa": [[0.0885, -0.0, 0.0], [-0.0, 0.0885, -0.0], [0.0, -0.0, 0.0885]], "total_site_moment_bohr_magnetons": 2.62, "start_made_by": "relaxation in the learned potential PET-OMat", "start_angstrom": {"symbols": ["Mn", "Ir", "Ir", "Ir", "Ir", "Ir", "Ir", "Ir", "Ir", "Ir", "Ir", "Ir", "Ir", "Ir", "Ir", "Ir", "Ir", "Ir", "Ir", "Ir", "Ir", "Ir", "Ir", "Ir", "Ir", "Ir", "Ir", "Ir", "Ir", "Ir", "Ir", "Ir", "Ir", "Ir", "Ir", "Ir", "Ir", "Ir", "Ir", "Ir", "Ir", "Ir", "Ir", "Ir", "Ir", "Ir", "Ir", "Ir", "Ir", "Ir", "Ir", "Ir", "Ir", "Ir", "Ir", "Ir", "Ir", "Ir", "Ir", "Ir", "Ir", "Ir", "Ir", "Ir", "Ir", "Ir", "Ir", "Ir", "Ir", "Ir", "Ir", "Ir", "Ir", "Ir", "Ir", "Ir", "Ir", "Ir", "Ir", "Ir", "Ir", "Ir", "Ir", "Ir", "Ir", "Ir", "Ir", "Ir", "Ir", "Ir", "Ir", "Ir", "Ir", "Ir", "Ir", "Ir", "Ir", "Ir", "Ir", "Ir", "Ir", "Ir", "Ir", "Ir", "Ir", "Ir", "Ir", "Ir"], "cell": [[11.5329, 0.0, 0.0], [0.0, 11.5329, 0.0], [0.0, 0.0, 11.5329]], "positions": [[0.001142, 0.002503, 0.005775], [0.001142, 1.911034, 1.914305], [1.909672, 0.002503, 1.914305], [1.909672, 1.911034, 0.005775], [0.001142, 0.002503, 3.839801], [0.001142, 1.923309, 5.772225], [1.921947, 0.002503, 5.772225], [1.922567, 1.923928, 3.847247], [0.001142, 0.002503, 7.70465], [0.001142, 1.911034, 9.630145], [1.909672, 0.002503, 9.630145], [1.922567, 1.923928, 7.697203], [0.001142, 3.836529, 0.005775], [0.001142, 5.768953, 1.926581], [1.922567, 3.843975, 1.9272], [1.921947, 5.768953, 0.005775], [0.001142, 3.849741, 3.853013], [0.001142, 5.768953, 5.772225], [1.92526, 3.846251, 5.772225], [1.92526, 5.768953, 3.849523], [0.001142, 3.849741, 7.691437], [0.001142, 5.768953, 9.617869], [1.922567, 3.843975, 9.61725], [1.92526, 5.768953, 7.694927], [0.001142, 7.701378, 0.005775], [0.001142, 9.626873, 1.914305], [1.922567, 7.693932, 1.9272], [1.909672, 9.626873, 0.005775], [0.001142, 7.688166, 3.853013], [0.001142, 9.614598, 5.772225], [1.92526, 7.691655, 5.772225], [1.922567, 9.613978, 3.847247], [0.001142, 7.688166, 7.691437], [0.001142, 9.626873, 9.630145], [1.922567, 7.693932, 9.61725], [1.922567, 9.613978, 7.697203], [3.835167, 0.002503, 0.005775], [3.842613, 1.923928, 1.9272], [5.767592, 0.002503, 1.926581], [5.767592, 1.923309, 0.005775], [3.848379, 0.002503, 3.853013], [3.844889, 1.926621, 5.772225], [5.767592, 0.002503, 5.772225], [5.767592, 1.926621, 3.849523], [3.848379, 0.002503, 7.691437], [3.842613, 1.923928, 9.61725], [5.767592, 0.002503, 9.617869], [5.767592, 1.926621, 7.694927], [3.848379, 3.849741, 0.005775], [3.844889, 5.768953, 1.929893], [5.767592, 3.846251, 1.929893], [5.767592, 5.768953, 0.005775], [3.844301, 3.845662, 3.848934], [3.846563, 5.768953, 5.772225], [5.767592, 3.847925, 5.772225], [5.767592, 5.768953, 3.851197], [3.844301, 3.845662, 7.695516], [3.844889, 5.768953, 9.614557], [5.767592, 3.846251, 9.614557], [5.767592, 5.768953, 7.693254], [3.848379, 7.688166, 0.005775], [3.842613, 9.613978, 1.9272], [5.767592, 7.691655, 1.929893], [5.767592, 9.614598, 0.005775], [3.844301, 7.692244, 3.848934], [3.844889, 9.611285, 5.772225], [5.767592, 7.689982, 5.772225], [5.767592, 9.611285, 3.849523], [3.844301, 7.692244, 7.695516], [3.842613, 9.613978, 9.61725], [5.767592, 7.691655, 9.614557], [5.767592, 9.611285, 7.694927], [7.700016, 0.002503, 0.005775], [7.69257, 1.923928, 1.9272], [9.625511, 0.002503, 1.914305], [9.625511, 1.911034, 0.005775], [7.686804, 0.002503, 3.853013], [7.690294, 1.926621, 5.772225], [9.613236, 0.002503, 5.772225], [9.612617, 1.923928, 3.847247], [7.686804, 0.002503, 7.691437], [7.69257, 1.923928, 9.61725], [9.625511, 0.002503, 9.630145], [9.612617, 1.923928, 7.697203], [7.686804, 3.849741, 0.005775], [7.690294, 5.768953, 1.929893], [9.612617, 3.843975, 1.9272], [9.613236, 5.768953, 0.005775], [7.690883, 3.845662, 3.848934], [7.68862, 5.768953, 5.772225], [9.609924, 3.846251, 5.772225], [9.609924, 5.768953, 3.849523], [7.690883, 3.845662, 7.695516], [7.690294, 5.768953, 9.614557], [9.612617, 3.843975, 9.61725], [9.609924, 5.768953, 7.694927], [7.686804, 7.688166, 0.005775], [7.69257, 9.613978, 1.9272], [9.612617, 7.693932, 1.9272], [9.625511, 9.626873, 0.005775], [7.690883, 7.692244, 3.848934], [7.690294, 9.611285, 5.772225], [9.609924, 7.691655, 5.772225], [9.612617, 9.613978, 3.847247], [7.690883, 7.692244, 7.695516], [7.69257, 9.613978, 9.61725], [9.612617, 7.693932, 9.61725], [9.612617, 9.613978, 7.697203]]}, "relaxed_by_dft_angstrom": {"symbols": ["Mn", "Ir", "Ir", "Ir", "Ir", "Ir", "Ir", "Ir", "Ir", "Ir", "Ir", "Ir", "Ir", "Ir", "Ir", "Ir", "Ir", "Ir", "Ir", "Ir", "Ir", "Ir", "Ir", "Ir", "Ir", "Ir", "Ir", "Ir", "Ir", "Ir", "Ir", "Ir", "Ir", "Ir", "Ir", "Ir", "Ir", "Ir", "Ir", "Ir", "Ir", "Ir", "Ir", "Ir", "Ir", "Ir", "Ir", "Ir", "Ir", "Ir", "Ir", "Ir", "Ir", "Ir", "Ir", "Ir", "Ir", "Ir", "Ir", "Ir", "Ir", "Ir", "Ir", "Ir", "Ir", "Ir", "Ir", "Ir", "Ir", "Ir", "Ir", "Ir", "Ir", "Ir", "Ir", "Ir", "Ir", "Ir", "Ir", "Ir", "Ir", "Ir", "Ir", "Ir", "Ir", "Ir", "Ir", "Ir", "Ir", "Ir", "Ir", "Ir", "Ir", "Ir", "Ir", "Ir", "Ir", "Ir", "Ir", "Ir", "Ir", "Ir", "Ir", "Ir", "Ir", "Ir", "Ir", "Ir"], "cell": [[11.5329, 0.0, 0.0], [0.0, 11.5329, 0.0], [0.0, 0.0, 11.5329]], "positions": [[0.001142, 0.002503, 0.005775], [0.001142, 1.920203, 1.923475], [1.918842, 0.002503, 1.923475], [1.918842, 1.920203, 0.005775], [0.001142, 0.002503, 3.840296], [0.001142, 1.923691, 5.772225], [1.92233, 0.002503, 5.772225], [1.923409, 1.92477, 3.848229], [0.001142, 0.002503, 7.704154], [0.001142, 1.920203, 9.620975], [1.918842, 0.002503, 9.620975], [1.923409, 1.92477, 7.696221], [0.001142, 3.837024, 0.005775], [0.001142, 5.768953, 1.926963], [1.923409, 3.844957, 1.928042], [1.92233, 5.768953, 0.005775], [0.001142, 3.850898, 3.85417], [0.001142, 5.768953, 5.772225], [1.92548, 3.847375, 5.772225], [1.92548, 5.768953, 3.850647], [0.001142, 3.850898, 7.69028], [0.001142, 5.768953, 9.617487], [1.923409, 3.844957, 9.616408], [1.92548, 5.768953, 7.693804], [0.001142, 7.700882, 0.005775], [0.001142, 9.617703, 1.923475], [1.923409, 7.692949, 1.928042], [1.918842, 9.617703, 0.005775], [0.001142, 7.687009, 3.85417], [0.001142, 9.614215, 5.772225], [1.92548, 7.690532, 5.772225], [1.923409, 9.613136, 3.848229], [0.001142, 7.687009, 7.69028], [0.001142, 9.617703, 9.620975], [1.923409, 7.692949, 9.616408], [1.923409, 9.613136, 7.696221], [3.835663, 0.002503, 0.005775], [3.843596, 1.92477, 1.928042], [5.767592, 0.002503, 1.926963], [5.767592, 1.923691, 0.005775], [3.849536, 0.002503, 3.85417], [3.846013, 1.926841, 5.772225], [5.767592, 0.002503, 5.772225], [5.767592, 1.926841, 3.850647], [3.849536, 0.002503, 7.69028], [3.843596, 1.92477, 9.616408], [5.767592, 0.002503, 9.617487], [5.767592, 1.926841, 7.693804], [3.849536, 3.850898, 0.005775], [3.846013, 5.768953, 1.930113], [5.767592, 3.847375, 1.930113], [5.767592, 5.768953, 0.005775], [3.844108, 3.84547, 3.848741], [3.84645, 5.768953, 5.772225], [5.767592, 3.847811, 5.772225], [5.767592, 5.768953, 3.851083], [3.844108, 3.84547, 7.695709], [3.846013, 5.768953, 9.614337], [5.767592, 3.847375, 9.614337], [5.767592, 5.768953, 7.693367], [3.849536, 7.687009, 0.005775], [3.843596, 9.613136, 1.928042], [5.767592, 7.690532, 1.930113], [5.767592, 9.614215, 0.005775], [3.844108, 7.692437, 3.848741], [3.846013, 9.611065, 5.772225], [5.767592, 7.690095, 5.772225], [5.767592, 9.611065, 3.850647], [3.844108, 7.692437, 7.695709], [3.843596, 9.613136, 9.616408], [5.767592, 7.690532, 9.614337], [5.767592, 9.611065, 7.693804], [7.69952, 0.002503, 0.005775], [7.691588, 1.92477, 1.928042], [9.616342, 0.002503, 1.923475], [9.616342, 1.920203, 0.005775], [7.685647, 0.002503, 3.85417], [7.68917, 1.926841, 5.772225], [9.612854, 0.002503, 5.772225], [9.611775, 1.92477, 3.848229], [7.685647, 0.002503, 7.69028], [7.691588, 1.92477, 9.616408], [9.616342, 0.002503, 9.620975], [9.611775, 1.92477, 7.696221], [7.685647, 3.850898, 0.005775], [7.68917, 5.768953, 1.930113], [9.611775, 3.844957, 1.928042], [9.612854, 5.768953, 0.005775], [7.691075, 3.84547, 3.848741], [7.688734, 5.768953, 5.772225], [9.609704, 3.847375, 5.772225], [9.609704, 5.768953, 3.850647], [7.691075, 3.84547, 7.695709], [7.68917, 5.768953, 9.614337], [9.611775, 3.844957, 9.616408], [9.609704, 5.768953, 7.693804], [7.685647, 7.687009, 0.005775], [7.691588, 9.613136, 1.928042], [9.611775, 7.692949, 1.928042], [9.616342, 9.617703, 0.005775], [7.691075, 7.692437, 3.848741], [7.68917, 9.611065, 5.772225], [9.609704, 7.690532, 5.772225], [9.611775, 9.613136, 3.848229], [7.691075, 7.692437, 7.695709], [7.691588, 9.613136, 9.616408], [9.611775, 7.692949, 9.616408], [9.611775, 9.613136, 7.696221]]}}, {"cell": "clean Σ5(210) tilt boundary", "k_mesh": [4, 4, 2], "energy_eV": -1051473.5005912539, "stress_GPa": [[4.3526, 0.0093, -0.1325], [0.0093, 4.9771, -0.5506], [-0.1325, -0.5506, -0.8542]], "total_site_moment_bohr_magnetons": 0.0, "start_made_by": "relaxation in the learned potential PET-OMat", "start_angstrom": {"symbols": ["Ir", "Ir", "Ir", "Ir", "Ir", "Ir", "Ir", "Ir", "Ir", "Ir", "Ir", "Ir", "Ir", "Ir", "Ir", "Ir", "Ir", "Ir", "Ir", "Ir", "Ir", "Ir", "Ir", "Ir", "Ir", "Ir", "Ir", "Ir", "Ir", "Ir", "Ir", "Ir", "Ir", "Ir", "Ir", "Ir", "Ir", "Ir", "Ir", "Ir", "Ir", "Ir", "Ir", "Ir", "Ir", "Ir", "Ir", "Ir", "Ir", "Ir", "Ir", "Ir", "Ir", "Ir", "Ir", "Ir", "Ir", "Ir", "Ir", "Ir", "Ir", "Ir", "Ir", "Ir", "Ir", "Ir", "Ir", "Ir", "Ir", "Ir", "Ir", "Ir", "Ir", "Ir", "Ir", "Ir", "Ir", "Ir", "Ir", "Ir", "Ir", "Ir", "Ir", "Ir", "Ir", "Ir", "Ir", "Ir"], "cell": [[7.6886, 0.0, 0.0], [0.0, 8.596116, 0.0], [1.890114, -0.787977, 19.69206]], "positions": [[5.745089, 3.503248, 15.555771], [5.747424, 0.955729, 16.19717], [3.823644, 2.66085, 17.117439], [3.823365, 0.11737, 18.029207], [5.74536, 1.806899, 18.804414], [9.588914, -0.77176, 19.70333], [1.931605, 1.735617, 0.910186], [3.853599, 3.425146, 1.685393], [3.85332, 0.881667, 2.597161], [1.929541, 2.586787, 3.51743], [1.931875, 0.039269, 4.158829], [3.830864, 1.742707, 14.346239], [5.760221, 3.463011, 13.145209], [1.914911, 0.926556, 12.472252], [3.837182, 2.613787, 11.614304], [3.838353, 0.076797, 10.681749], [1.916332, 1.771258, 9.8573], [3.838612, 3.46572, 9.032851], [3.839782, 0.92873, 8.100296], [5.762053, 2.61596, 7.242348], [1.916743, 0.079505, 6.569391], [3.8461, 1.79981, 5.368361], [7.667239, 7.801306, 15.555771], [7.669574, 5.253787, 16.19717], [5.745794, 6.958908, 17.117439], [5.745515, 4.415428, 18.029207], [7.66751, 6.104957, 18.804414], [3.822464, 3.526299, 19.70333], [3.853755, 6.033675, 0.910186], [5.775749, 7.723204, 1.685393], [5.77547, 5.179725, 2.597161], [3.851691, 6.884845, 3.51743], [3.854025, 4.337327, 4.158829], [5.753014, 6.040765, 14.346239], [7.682371, 7.761069, 13.145209], [3.837061, 5.224614, 12.472252], [5.759332, 6.911845, 11.614304], [5.760503, 4.374855, 10.681749], [3.838482, 6.069316, 9.8573], [5.760762, 7.763778, 9.032851], [5.761932, 5.226788, 8.100296], [7.684203, 6.914018, 7.242348], [3.838893, 4.377563, 6.569391], [5.76825, 6.097868, 5.368361], [1.900789, 3.503248, 15.555771], [1.903124, 0.955729, 16.19717], [7.667944, 2.66085, 17.117439], [7.667665, 0.11737, 18.029207], [1.90106, 1.806899, 18.804414], [5.744614, -0.77176, 19.70333], [5.775905, 1.735617, 0.910186], [7.697899, 3.425146, 1.685393], [7.69762, 0.881667, 2.597161], [5.773841, 2.586787, 3.51743], [5.776175, 0.039269, 4.158829], [7.675164, 1.742707, 14.346239], [1.915921, 3.463011, 13.145209], [5.759211, 0.926556, 12.472252], [7.681482, 2.613787, 11.614304], [7.682653, 0.076797, 10.681749], [5.760632, 1.771258, 9.8573], [7.682912, 3.46572, 9.032851], [7.684082, 0.92873, 8.100296], [1.917753, 2.61596, 7.242348], [5.761043, 0.079505, 6.569391], [7.6904, 1.79981, 5.368361], [3.822939, 7.801306, 15.555771], [3.825274, 5.253787, 16.19717], [1.901494, 6.958908, 17.117439], [1.901215, 4.415428, 18.029207], [3.82321, 6.104957, 18.804414], [7.666764, 3.526299, 19.70333], [7.698055, 6.033675, 0.910186], [1.931449, 7.723204, 1.685393], [1.93117, 5.179725, 2.597161], [7.695991, 6.884845, 3.51743], [7.698325, 4.337327, 4.158829], [1.908714, 6.040765, 14.346239], [3.838071, 7.761069, 13.145209], [7.681361, 5.224614, 12.472252], [1.915032, 6.911845, 11.614304], [1.916203, 4.374855, 10.681749], [7.682782, 6.069316, 9.8573], [1.916462, 7.763778, 9.032851], [1.917632, 5.226788, 8.100296], [3.839903, 6.914018, 7.242348], [7.683193, 4.377563, 6.569391], [1.92395, 6.097868, 5.368361]]}, "relaxed_by_dft_angstrom": {"symbols": ["Ir", "Ir", "Ir", "Ir", "Ir", "Ir", "Ir", "Ir", "Ir", "Ir", "Ir", "Ir", "Ir", "Ir", "Ir", "Ir", "Ir", "Ir", "Ir", "Ir", "Ir", "Ir", "Ir", "Ir", "Ir", "Ir", "Ir", "Ir", "Ir", "Ir", "Ir", "Ir", "Ir", "Ir", "Ir", "Ir", "Ir", "Ir", "Ir", "Ir", "Ir", "Ir", "Ir", "Ir", "Ir", "Ir", "Ir", "Ir", "Ir", "Ir", "Ir", "Ir", "Ir", "Ir", "Ir", "Ir", "Ir", "Ir", "Ir", "Ir", "Ir", "Ir", "Ir", "Ir", "Ir", "Ir", "Ir", "Ir", "Ir", "Ir", "Ir", "Ir", "Ir", "Ir", "Ir", "Ir", "Ir", "Ir", "Ir", "Ir", "Ir", "Ir", "Ir", "Ir", "Ir", "Ir", "Ir", "Ir"], "cell": [[7.6886, 0.0, 0.0], [0.0, 8.596116, 0.0], [1.890114, -0.787977, 19.69206]], "positions": [[5.74507, 3.507151, 15.552543], [5.747005, 0.956034, 16.211395], [3.823816, 2.675228, 17.130633], [3.823173, 0.119091, 18.03017], [5.745044, 1.812595, 18.803664], [9.588914, -0.771759, 19.70333], [1.93192, 1.729922, 0.910936], [3.853791, 3.423425, 1.68443], [3.853148, 0.867288, 2.583967], [1.929959, 2.586482, 3.503205], [1.931894, 0.035366, 4.162057], [3.831095, 1.735178, 14.336162], [5.760134, 3.450643, 13.148311], [1.9144, 0.919624, 12.457436], [3.837119, 2.622709, 11.604818], [3.838188, 0.066675, 10.683471], [1.916332, 1.771258, 9.8573], [3.838776, 3.475842, 9.031129], [3.839846, 0.919807, 8.109782], [5.762564, 2.622892, 7.257164], [1.91683, 0.091873, 6.566289], [3.84587, 1.807338, 5.378438], [7.66722, 7.805209, 15.552543], [7.669155, 5.254092, 16.211395], [5.745966, 6.973286, 17.130633], [5.745323, 4.417149, 18.03017], [7.667194, 6.110653, 18.803664], [3.822464, 3.526299, 19.70333], [3.85407, 6.02798, 0.910936], [5.775941, 7.721483, 1.68443], [5.775298, 5.165346, 2.583967], [3.852109, 6.88454, 3.503205], [3.854044, 4.333424, 4.162057], [5.753245, 6.033236, 14.336162], [7.682284, 7.748701, 13.148311], [3.83655, 5.217682, 12.457436], [5.759269, 6.920767, 11.604818], [5.760338, 4.364733, 10.683471], [3.838482, 6.069316, 9.8573], [5.760926, 7.7739, 9.031129], [5.761996, 5.217865, 8.109782], [7.684714, 6.92095, 7.257164], [3.83898, 4.389931, 6.566289], [5.76802, 6.105396, 5.378438], [1.90077, 3.507151, 15.552543], [1.902705, 0.956034, 16.211395], [7.668116, 2.675228, 17.130633], [7.667473, 0.119091, 18.03017], [1.900744, 1.812595, 18.803664], [5.744614, -0.771759, 19.70333], [5.77622, 1.729922, 0.910936], [7.698091, 3.423425, 1.68443], [7.697448, 0.867288, 2.583967], [5.774259, 2.586482, 3.503205], [5.776194, 0.035366, 4.162057], [7.675395, 1.735178, 14.336162], [1.915834, 3.450643, 13.148311], [5.7587, 0.919624, 12.457436], [7.681419, 2.622709, 11.604818], [7.682488, 0.066675, 10.683471], [5.760632, 1.771258, 9.8573], [7.683076, 3.475842, 9.031129], [7.684146, 0.919807, 8.109782], [1.918264, 2.622892, 7.257164], [5.76113, 0.091873, 6.566289], [7.69017, 1.807338, 5.378438], [3.82292, 7.805209, 15.552543], [3.824855, 5.254092, 16.211395], [1.901666, 6.973286, 17.130633], [1.901023, 4.417149, 18.03017], [3.822894, 6.110653, 18.803664], [7.666764, 3.526299, 19.70333], [7.69837, 6.02798, 0.910936], [1.931641, 7.721483, 1.68443], [1.930998, 5.165346, 2.583967], [7.696409, 6.88454, 3.503205], [7.698344, 4.333424, 4.162057], [1.908945, 6.033236, 14.336162], [3.837984, 7.748701, 13.148311], [7.68085, 5.217682, 12.457436], [1.914969, 6.920767, 11.604818], [1.916038, 4.364733, 10.683471], [7.682782, 6.069316, 9.8573], [1.916626, 7.7739, 9.031129], [1.917696, 5.217865, 8.109782], [3.840414, 6.92095, 7.257164], [7.68328, 4.389931, 6.566289], [1.92372, 6.105396, 5.378438]]}}, {"cell": "Σ5(210) tilt boundary with one Mn", "site": "in place of one Ir, 0.0 Å from site 7, 12 neighbours at 2.57–2.89 Å and the next at 3.76, +3.5 µB", "energy_from_the_grain_eV": -0.206, "dft_version": "0.2.0", "k_mesh": [4, 4, 2], "energy_eV": -1043429.929142567, "stress_GPa": [[4.6597, 0.0081, -0.1406], [0.0081, 5.1236, -0.311], [-0.1406, -0.311, -0.4479]], "total_site_moment_bohr_magnetons": 3.04, "start_made_by": "relaxation in the learned potential PET-OMat", "start_angstrom": {"symbols": ["Ir", "Ir", "Ir", "Ir", "Ir", "Ir", "Ir", "Ir", "Ir", "Ir", "Ir", "Ir", "Ir", "Ir", "Ir", "Ir", "Ir", "Ir", "Mn", "Ir", "Ir", "Ir", "Ir", "Ir", "Ir", "Ir", "Ir", "Ir", "Ir", "Ir", "Ir", "Ir", "Ir", "Ir", "Ir", "Ir", "Ir", "Ir", "Ir", "Ir", "Ir", "Ir", "Ir", "Ir", "Ir", "Ir", "Ir", "Ir", "Ir", "Ir", "Ir", "Ir", "Ir", "Ir", "Ir", "Ir", "Ir", "Ir", "Ir", "Ir", "Ir", "Ir", "Ir", "Ir", "Ir", "Ir", "Ir", "Ir", "Ir", "Ir", "Ir", "Ir", "Ir", "Ir", "Ir", "Ir", "Ir", "Ir", "Ir", "Ir", "Ir", "Ir", "Ir", "Ir", "Ir", "Ir", "Ir", "Ir"], "cell": [[7.6886, 0.0, 0.0], [0.0, 8.596116, 0.0], [1.890114, -0.787977, 19.69206]], "positions": [[5.746679, 3.501843, 15.552993], [5.748118, 0.951887, 16.21691], [3.825865, 2.670173, 17.134756], [3.825009, 0.111646, 18.031579], [5.746392, 1.806424, 18.809825], [9.59055, -0.776409, 19.711866], [1.933066, 1.72326, 0.919329], [3.855568, 3.416919, 1.691105], [3.854987, 0.861774, 2.593774], [1.931775, 2.584448, 3.508169], [1.938646, 0.030362, 4.180657], [3.830074, 1.740515, 14.342121], [5.760016, 3.456733, 13.14429], [1.912123, 0.927009, 12.461472], [3.835444, 2.628577, 11.591725], [3.836551, 0.073755, 10.667957], [1.925096, 1.775593, 9.851663], [3.836941, 3.467305, 9.02308], [3.837201, 0.938084, 8.113727], [5.748056, 2.621541, 7.275944], [1.955013, 0.125646, 6.594917], [3.84411, 1.827761, 5.393234], [7.668566, 7.798891, 15.555833], [7.670849, 5.250325, 16.218058], [5.747821, 6.968084, 17.136647], [5.747406, 4.410478, 18.034613], [7.668977, 6.105163, 18.811419], [3.824039, 3.52131, 19.709428], [3.855912, 6.02307, 0.918852], [5.7787, 7.716553, 1.693526], [5.7781, 5.162135, 2.590843], [3.853853, 6.884177, 3.516031], [3.855799, 4.332456, 4.16534], [5.753391, 6.034375, 14.348886], [7.68007, 7.761647, 13.1498], [3.834765, 5.229633, 12.460894], [5.757705, 6.934175, 11.60792], [5.759244, 4.378885, 10.681656], [3.836655, 6.091764, 9.863532], [5.749941, 7.793058, 9.031153], [5.757549, 5.228648, 8.112241], [7.682934, 6.937449, 7.271284], [3.836176, 4.391222, 6.571065], [5.768858, 6.105303, 5.398362], [1.902432, 3.501528, 15.553112], [1.904885, 0.951686, 16.216865], [7.66947, 2.669517, 17.134592], [7.669234, 0.112375, 18.035774], [1.902972, 1.80608, 18.807449], [5.745904, -0.777105, 19.711287], [5.778627, 1.723305, 0.919506], [7.699913, 3.41923, 1.684711], [7.699043, 0.863035, 2.602198], [5.775946, 2.584387, 3.50856], [5.772727, 0.030358, 4.181312], [7.674047, 1.739485, 14.350837], [1.91141, 3.456812, 13.144441], [5.757719, 0.927064, 12.46108], [7.679882, 2.632748, 11.598348], [7.680816, 0.077275, 10.682298], [5.747632, 1.775418, 9.851078], [7.680884, 3.483606, 9.029338], [7.682132, 0.928125, 8.092999], [1.929524, 2.621608, 7.27661], [5.717795, 0.125847, 6.595306], [7.690047, 1.816139, 5.378216], [3.824857, 7.792224, 15.553167], [3.826435, 5.248516, 16.21811], [1.90316, 6.967953, 17.135796], [1.902492, 4.410899, 18.034408], [3.824676, 6.105129, 18.811129], [7.668106, 3.521343, 19.709491], [7.700163, 6.023687, 0.918997], [1.932459, 7.716677, 1.693145], [1.931777, 5.162162, 2.590439], [7.698195, 6.88276, 3.519139], [7.700201, 4.321548, 4.167009], [1.906136, 6.034407, 14.349276], [3.835681, 7.773124, 13.151131], [7.679146, 5.226926, 12.468404], [1.913328, 6.934254, 11.607692], [1.913153, 4.37906, 10.681675], [7.680899, 6.076408, 9.86465], [1.924334, 7.793517, 9.030763], [1.918619, 5.228584, 8.112605], [3.83873, 6.934919, 7.274446], [7.681098, 4.415093, 6.571423], [1.919575, 6.104571, 5.398462]]}, "relaxed_by_dft_angstrom": {"symbols": ["Ir", "Ir", "Ir", "Ir", "Ir", "Ir", "Ir", "Ir", "Ir", "Ir", "Ir", "Ir", "Ir", "Ir", "Ir", "Ir", "Ir", "Ir", "Mn", "Ir", "Ir", "Ir", "Ir", "Ir", "Ir", "Ir", "Ir", "Ir", "Ir", "Ir", "Ir", "Ir", "Ir", "Ir", "Ir", "Ir", "Ir", "Ir", "Ir", "Ir", "Ir", "Ir", "Ir", "Ir", "Ir", "Ir", "Ir", "Ir", "Ir", "Ir", "Ir", "Ir", "Ir", "Ir", "Ir", "Ir", "Ir", "Ir", "Ir", "Ir", "Ir", "Ir", "Ir", "Ir", "Ir", "Ir", "Ir", "Ir", "Ir", "Ir", "Ir", "Ir", "Ir", "Ir", "Ir", "Ir", "Ir", "Ir", "Ir", "Ir", "Ir", "Ir", "Ir", "Ir", "Ir", "Ir", "Ir", "Ir"], "cell": [[7.6886, 0.0, 0.0], [0.0, 8.596116, 0.0], [1.890114, -0.787977, 19.69206]], "positions": [[5.746641, 3.489962, 15.556486], [5.744719, 0.944594, 16.216451], [3.824831, 2.665699, 17.135834], [3.823769, 0.106706, 18.033294], [5.745278, 1.800417, 18.810626], [9.589041, -0.779817, 19.713511], [1.931124, 1.719567, 0.91883], [3.854058, 3.414121, 1.689043], [3.853414, 0.867328, 2.603222], [1.922625, 2.580991, 3.504693], [1.94426, 0.026217, 4.179537], [3.831102, 1.74206, 14.331263], [5.76403, 3.468564, 13.145929], [1.910553, 0.93161, 12.467631], [3.836516, 2.633223, 11.598808], [3.837699, 0.077334, 10.672753], [1.918272, 1.785942, 9.863244], [3.838445, 3.478358, 9.025849], [3.839076, 0.950304, 8.099556], [5.759804, 2.625351, 7.261446], [1.927595, 0.12028, 6.587049], [3.846955, 1.829695, 5.346223], [7.66822, 7.79011, 15.560403], [7.669451, 5.244599, 16.218464], [5.747014, 6.962848, 17.137563], [5.745823, 4.404855, 18.034075], [7.66721, 6.099553, 18.812875], [3.823221, 3.518666, 19.709548], [3.854456, 6.018779, 0.917415], [5.777579, 7.712256, 1.693093], [5.776939, 5.160162, 2.590874], [3.851918, 6.881493, 3.509898], [3.854642, 4.331697, 4.164858], [5.75636, 6.031415, 14.347969], [7.681192, 7.770549, 13.154094], [3.835919, 5.237107, 12.453188], [5.759395, 6.942177, 11.611511], [5.756947, 4.391389, 10.680863], [3.837951, 6.101378, 9.860132], [5.754045, 7.791193, 9.033064], [5.757294, 5.235304, 8.109167], [7.683917, 6.942654, 7.275101], [3.837924, 4.388469, 6.572218], [5.77214, 6.098747, 5.396751], [1.900997, 3.490046, 15.556595], [1.905407, 0.944943, 16.217508], [7.667989, 2.663812, 17.135929], [7.667638, 0.106899, 18.036453], [1.901401, 1.801128, 18.807201], [5.745181, -0.779351, 19.712855], [5.777654, 1.720112, 0.918802], [7.698347, 3.415234, 1.68405], [7.697402, 0.858734, 2.602935], [5.781778, 2.581585, 3.506703], [5.763535, 0.026716, 4.179837], [7.674709, 1.740237, 14.357998], [1.910285, 3.468499, 13.146047], [5.761777, 0.931564, 12.467164], [7.680959, 2.638389, 11.596126], [7.682062, 0.076679, 10.685244], [5.757937, 1.786457, 9.863297], [7.682754, 3.492408, 9.031232], [7.683879, 0.939162, 8.105177], [1.920386, 2.625332, 7.262206], [5.7501, 0.12065, 6.588078], [7.689571, 1.824225, 5.395645], [3.823215, 7.778454, 15.556815], [3.825007, 5.240817, 16.217665], [1.901381, 6.963589, 17.137746], [1.90139, 4.405, 18.033678], [3.823677, 6.100227, 18.810631], [7.666662, 3.518631, 19.709886], [7.698595, 6.020203, 0.917843], [1.930592, 7.712766, 1.692487], [1.930089, 5.159591, 2.589525], [7.696797, 6.88275, 3.522155], [7.699025, 4.319044, 4.165355], [1.904895, 6.030678, 14.350749], [3.838093, 7.787256, 13.15756], [7.680618, 5.231321, 12.477609], [1.913827, 6.942687, 11.611955], [1.9185, 4.391876, 10.680689], [7.682079, 6.074721, 9.869468], [1.922368, 7.791102, 9.032919], [1.921299, 5.235598, 8.109075], [3.840492, 6.929352, 7.258877], [7.682964, 4.424602, 6.57285], [1.918175, 6.098299, 5.398728]]}}, {"cell": "Σ5(210) tilt boundary with one Mn", "site": "in place of one Ir, 0.1 Å from site 2, 10 neighbours at 2.38–2.92 Å and the next at 3.69, +3.4 µB", "energy_from_the_grain_eV": -0.113, "dft_version": "0.2.0", "k_mesh": [4, 4, 2], "energy_eV": -1043429.8299535244, "stress_GPa": [[4.4615, 0.0069, -0.1317], [0.0069, 5.0295, -0.2283], [-0.1317, -0.2283, 0.1516]], "total_site_moment_bohr_magnetons": 2.87, "start_made_by": "relaxation in the learned potential PET-OMat", "start_angstrom": {"symbols": ["Ir", "Ir", "Ir", "Ir", "Ir", "Ir", "Ir", "Ir", "Ir", "Ir", "Ir", "Ir", "Ir", "Ir", "Ir", "Ir", "Ir", "Ir", "Ir", "Ir", "Ir", "Ir", "Ir", "Ir", "Ir", "Ir", "Ir", "Ir", "Ir", "Ir", "Ir", "Ir", "Ir", "Ir", "Ir", "Ir", "Ir", "Ir", "Ir", "Ir", "Ir", "Ir", "Ir", "Ir", "Ir", "Ir", "Ir", "Ir", "Ir", "Ir", "Ir", "Ir", "Ir", "Ir", "Ir", "Ir", "Ir", "Ir", "Ir", "Ir", "Ir", "Ir", "Ir", "Ir", "Ir", "Ir", "Ir", "Ir", "Ir", "Ir", "Ir", "Ir", "Ir", "Ir", "Ir", "Ir", "Ir", "Ir", "Mn", "Ir", "Ir", "Ir", "Ir", "Ir", "Ir", "Ir", "Ir", "Ir"], "cell": [[7.6886, 0.0, 0.0], [0.0, 8.596116, 0.0], [1.890114, -0.787977, 19.69206]], "positions": [[5.749086, 3.506854, 15.555465], [5.739395, 0.955164, 16.200485], [3.825497, 2.672439, 17.129822], [3.824897, 0.114989, 18.014239], [5.747541, 1.810354, 18.799295], [9.590075, -0.773037, 19.698422], [1.933863, 1.72622, 0.898864], [3.855119, 3.423126, 1.686461], [3.854258, 0.865691, 2.584771], [1.933824, 2.585263, 3.50126], [1.932941, 0.035897, 4.166771], [3.830454, 1.705969, 14.310873], [5.756699, 3.455249, 13.158674], [1.910285, 0.919451, 12.464259], [3.835148, 2.612128, 11.628097], [3.836147, 0.056514, 10.739659], [1.916937, 1.771079, 9.87023], [3.836963, 3.481277, 9.04887], [3.838047, 0.927478, 8.116339], [5.763369, 2.626223, 7.270213], [1.913538, 0.093207, 6.575769], [3.843957, 1.81183, 5.405091], [7.668623, 7.811283, 15.554498], [7.670699, 5.257523, 16.214792], [5.742384, 6.9731, 17.11225], [5.747841, 4.417731, 18.028976], [7.669411, 6.114552, 18.799398], [3.823613, 3.526638, 19.702271], [3.857168, 6.028456, 0.909977], [5.777965, 7.722445, 1.68556], [5.776452, 5.164848, 2.587663], [3.853612, 6.885703, 3.50752], [3.854693, 4.334289, 4.170105], [5.74439, 6.042973, 14.339952], [7.679626, 7.757994, 13.156832], [3.834674, 5.234705, 12.469626], [5.731334, 6.941347, 11.668492], [5.761282, 4.371274, 10.704031], [3.836404, 6.075595, 9.892845], [5.752833, 7.78251, 9.054483], [5.763516, 5.225926, 8.134613], [7.682759, 6.928252, 7.264013], [3.836749, 4.399556, 6.58096], [5.766597, 6.1103, 5.388472], [1.899811, 3.506881, 15.555458], [1.913404, 0.955398, 16.201097], [7.669645, 2.67306, 17.13057], [7.669342, 0.119274, 18.030068], [1.901777, 1.810189, 18.798881], [5.746551, -0.773053, 19.698757], [5.777826, 1.729477, 0.912943], [7.700211, 3.422321, 1.685514], [7.699635, 0.86671, 2.585162], [5.773702, 2.587285, 3.509897], [5.778321, 0.037274, 4.167611], [7.674379, 1.747532, 14.354645], [1.91428, 3.455069, 13.158943], [5.759402, 0.919839, 12.464218], [7.679767, 2.648078, 11.606526], [7.680522, 0.070005, 10.698238], [5.756102, 1.771031, 9.870179], [7.681081, 3.478875, 9.037351], [7.682391, 0.917967, 8.127021], [1.914028, 2.626155, 7.269629], [5.759733, 0.09253, 6.5763], [7.689318, 1.812535, 5.383099], [3.826057, 7.788522, 15.480656], [3.826636, 5.255498, 16.197169], [1.908984, 6.973056, 17.111101], [1.902222, 4.417868, 18.02855], [3.82457, 6.112264, 18.795249], [7.668442, 3.525436, 19.704884], [7.698763, 6.027986, 0.91006], [1.933187, 7.722044, 1.682653], [1.932959, 5.164581, 2.584116], [7.69811, 6.88484, 3.505866], [7.700789, 4.332548, 4.166949], [1.914776, 6.041717, 14.339355], [3.837082, 7.77936, 13.126351], [7.678722, 5.230501, 12.470164], [1.939137, 6.941319, 11.667737], [1.911065, 4.370705, 10.703914], [7.681227, 6.070161, 9.854035], [1.920841, 7.782859, 9.053565], [1.912748, 5.226085, 8.134491], [3.838814, 6.924573, 7.28097], [7.681057, 4.398885, 6.575123], [1.922789, 6.110314, 5.389419]]}, "relaxed_by_dft_angstrom": {"symbols": ["Ir", "Ir", "Ir", "Ir", "Ir", "Ir", "Ir", "Ir", "Ir", "Ir", "Ir", "Ir", "Ir", "Ir", "Ir", "Ir", "Ir", "Ir", "Ir", "Ir", "Ir", "Ir", "Ir", "Ir", "Ir", "Ir", "Ir", "Ir", "Ir", "Ir", "Ir", "Ir", "Ir", "Ir", "Ir", "Ir", "Ir", "Ir", "Ir", "Ir", "Ir", "Ir", "Ir", "Ir", "Ir", "Ir", "Ir", "Ir", "Ir", "Ir", "Ir", "Ir", "Ir", "Ir", "Ir", "Ir", "Ir", "Ir", "Ir", "Ir", "Ir", "Ir", "Ir", "Ir", "Ir", "Ir", "Ir", "Ir", "Ir", "Ir", "Ir", "Ir", "Ir", "Ir", "Ir", "Ir", "Ir", "Ir", "Mn", "Ir", "Ir", "Ir", "Ir", "Ir", "Ir", "Ir", "Ir", "Ir"], "cell": [[7.6886, 0.0, 0.0], [0.0, 8.596116, 0.0], [1.890114, -0.787977, 19.69206]], "positions": [[5.748412, 3.486609, 15.559079], [5.739292, 0.93906, 16.194526], [3.824038, 2.654905, 17.130679], [3.82369, 0.098816, 18.017576], [5.745535, 1.793016, 18.79917], [9.588394, -0.786928, 19.699359], [1.93272, 1.712785, 0.901299], [3.854483, 3.408486, 1.685954], [3.853407, 0.853892, 2.583523], [1.932563, 2.575966, 3.505792], [1.931499, 0.0224, 4.165755], [3.830991, 1.727977, 14.33844], [5.76378, 3.479506, 13.157981], [1.889126, 0.951498, 12.452709], [3.836497, 2.623184, 11.627945], [3.837711, 0.083821, 10.708785], [1.919519, 1.790849, 9.865767], [3.838384, 3.494527, 9.045899], [3.839219, 0.946748, 8.106007], [5.765707, 2.642442, 7.263799], [1.916001, 0.109861, 6.573684], [3.843565, 1.813794, 5.412757], [7.667746, 7.792796, 15.556123], [7.669187, 5.23967, 16.215954], [5.744501, 6.95371, 17.113236], [5.746229, 4.398545, 18.032028], [7.667882, 6.095278, 18.802903], [3.822502, 3.510808, 19.706157], [3.854659, 6.013961, 0.910296], [5.776501, 7.70835, 1.684947], [5.775381, 5.153343, 2.587976], [3.853315, 6.874989, 3.506839], [3.85326, 4.321521, 4.170307], [5.754546, 6.033431, 14.366676], [7.681641, 7.778608, 13.153316], [3.83586, 5.231237, 12.455405], [5.746757, 6.945118, 11.65127], [5.760728, 4.388572, 10.699081], [3.837783, 6.097675, 9.896624], [5.755537, 7.799153, 9.04864], [5.767509, 5.243112, 8.131335], [7.684223, 6.94518, 7.255339], [3.838791, 4.415142, 6.581781], [5.762203, 6.114191, 5.397262], [1.898426, 3.486551, 15.559274], [1.91106, 0.938771, 16.194204], [7.668469, 2.66055, 17.134056], [7.668023, 0.101833, 18.029421], [1.901336, 1.792771, 18.79875], [5.74608, -0.78738, 19.699557], [5.77647, 1.714838, 0.91169], [7.698371, 3.408045, 1.683704], [7.698149, 0.856881, 2.585061], [5.772786, 2.577452, 3.508974], [5.778242, 0.023363, 4.166759], [7.674386, 1.74103, 14.369781], [1.911452, 3.479514, 13.158183], [5.783848, 0.952148, 12.452351], [7.681285, 2.674344, 11.597627], [7.681966, 0.089627, 10.695142], [5.756199, 1.790948, 9.86594], [7.682495, 3.492373, 9.029574], [7.683482, 0.92887, 8.125044], [1.914037, 2.642109, 7.26378], [5.760304, 0.110026, 6.573771], [7.69037, 1.810905, 5.383506], [3.824722, 7.756463, 15.520169], [3.82564, 5.236562, 16.201681], [1.904024, 6.953471, 17.112066], [1.901153, 4.399077, 18.031977], [3.823094, 6.093845, 18.799673], [7.667281, 3.51093, 19.707946], [7.698668, 6.013588, 0.910948], [1.931878, 7.709009, 1.682262], [1.931833, 5.154768, 2.586053], [7.695788, 6.873999, 3.507521], [7.700159, 4.318311, 4.167048], [1.904541, 6.032726, 14.368016], [3.837441, 7.852463, 13.143598], [7.680319, 5.248391, 12.473619], [1.926296, 6.94514, 11.650664], [1.914488, 4.388179, 10.698854], [7.682295, 6.087408, 9.850023], [1.920843, 7.798952, 9.048335], [1.911151, 5.242833, 8.131324], [3.839928, 6.937323, 7.272586], [7.68262, 4.416371, 6.571373], [1.928197, 6.112939, 5.393877]]}}, {"cell": "Σ5(210) tilt boundary with one Mn", "site": "in place of one Ir, 0.0 Å from site 6, 12 neighbours at 2.59–2.94 Å and the next at 3.77, +3.5 µB", "energy_from_the_grain_eV": -0.083, "dft_version": "0.2.0", "k_mesh": [4, 4, 2], "energy_eV": -1043429.8060546765, "stress_GPa": [[4.6553, 0.0082, -0.1392], [0.0082, 5.1057, -0.4879], [-0.1392, -0.4879, -0.4665]], "total_site_moment_bohr_magnetons": 2.89, "start_made_by": "relaxation in the learned potential PET-OMat", "start_angstrom": {"symbols": ["Ir", "Ir", "Ir", "Ir", "Ir", "Ir", "Ir", "Ir", "Mn", "Ir", "Ir", "Ir", "Ir", "Ir", "Ir", "Ir", "Ir", "Ir", "Ir", "Ir", "Ir", "Ir", "Ir", "Ir", "Ir", "Ir", "Ir", "Ir", "Ir", "Ir", "Ir", "Ir", "Ir", "Ir", "Ir", "Ir", "Ir", "Ir", "Ir", "Ir", "Ir", "Ir", "Ir", "Ir", "Ir", "Ir", "Ir", "Ir", "Ir", "Ir", "Ir", "Ir", "Ir", "Ir", "Ir", "Ir", "Ir", "Ir", "Ir", "Ir", "Ir", "Ir", "Ir", "Ir", "Ir", "Ir", "Ir", "Ir", "Ir", "Ir", "Ir", "Ir", "Ir", "Ir", "Ir", "Ir", "Ir", "Ir", "Ir", "Ir", "Ir", "Ir", "Ir", "Ir", "Ir", "Ir", "Ir", "Ir"], "cell": [[7.6886, 0.0, 0.0], [0.0, 8.596116, 0.0], [1.890114, -0.787977, 19.69206]], "positions": [[5.746624, 3.501969, 15.562786], [5.74846, 0.955172, 16.227902], [3.82393, 2.671318, 17.14851], [3.825316, 0.116633, 18.040532], [5.746513, 1.807806, 18.827721], [9.590249, -0.769986, 19.716319], [1.950599, 1.720831, 0.936414], [3.855163, 3.407821, 1.706059], [3.854772, 0.878598, 2.580401], [1.941231, 2.584353, 3.501018], [1.975608, 0.064529, 4.140787], [3.830938, 1.736615, 14.3457], [5.75732, 3.454445, 13.155395], [1.91307, 0.922211, 12.461399], [3.83594, 2.625171, 11.608935], [3.836383, 0.069322, 10.685326], [1.914357, 1.773449, 9.859869], [3.836764, 3.477938, 9.035096], [3.838304, 0.922031, 8.108944], [5.761246, 2.62664, 7.264655], [1.919036, 0.093876, 6.555776], [3.845264, 1.826394, 5.380668], [7.672125, 7.80534, 15.557382], [7.675703, 5.251606, 16.220184], [5.747434, 6.963327, 17.121049], [5.74695, 4.414003, 18.041476], [7.667763, 6.113007, 18.810984], [3.821646, 3.529443, 19.718306], [3.855605, 6.041388, 0.916934], [5.768157, 7.730176, 1.693852], [5.773831, 5.170745, 2.592372], [3.853711, 6.895702, 3.492726], [3.855409, 4.331592, 4.168358], [5.751776, 6.039151, 14.364221], [7.681089, 7.753252, 13.152222], [3.836607, 5.220709, 12.46417], [5.757543, 6.924839, 11.608225], [5.758528, 4.368601, 10.688485], [3.836831, 6.072614, 9.859902], [5.760327, 7.777325, 9.032182], [5.761285, 5.222361, 8.113573], [7.683199, 6.92472, 7.253101], [3.836894, 4.395885, 6.572338], [5.769835, 6.106323, 5.37127], [1.902397, 3.502153, 15.560197], [1.904258, 0.954621, 16.216278], [7.671127, 2.671223, 17.148589], [7.668653, 0.116496, 18.040641], [1.90242, 1.811997, 18.8149], [5.746176, -0.77726, 19.71397], [5.760255, 1.720807, 0.936691], [7.699333, 3.419327, 1.696962], [7.698641, 0.869536, 2.605919], [5.765817, 2.584328, 3.500671], [5.735639, 0.064504, 4.141634], [7.673487, 1.736432, 14.345979], [1.914266, 3.454405, 13.154081], [5.756831, 0.921443, 12.462857], [7.679582, 2.624449, 11.611998], [7.680915, 0.070047, 10.685169], [5.759381, 1.773181, 9.860139], [7.681872, 3.479658, 9.041113], [7.682849, 0.922124, 8.102259], [1.916638, 2.626502, 7.264328], [5.755054, 0.093672, 6.556924], [7.688069, 1.821218, 5.397156], [3.820851, 7.805424, 15.557181], [3.821356, 5.251649, 16.219978], [1.903263, 6.976732, 17.144511], [1.902674, 4.417769, 18.034989], [3.825604, 6.113164, 18.810855], [7.670183, 3.529234, 19.718473], [7.700022, 6.023622, 0.916007], [1.94288, 7.730617, 1.693536], [1.935235, 5.170444, 2.592086], [7.698016, 6.900518, 3.502178], [7.699593, 4.354463, 4.165822], [1.907691, 6.033378, 14.340865], [3.834767, 7.752603, 13.152017], [7.677519, 5.221132, 12.464208], [1.913451, 6.92403, 11.607327], [1.9145, 4.369111, 10.688821], [7.680956, 6.072976, 9.859883], [1.913816, 7.777486, 9.031496], [1.915157, 5.222668, 8.113163], [3.838873, 6.925978, 7.256598], [7.680926, 4.385894, 6.571474], [1.920526, 6.106916, 5.372307]]}, "relaxed_by_dft_angstrom": {"symbols": ["Ir", "Ir", "Ir", "Ir", "Ir", "Ir", "Ir", "Ir", "Mn", "Ir", "Ir", "Ir", "Ir", "Ir", "Ir", "Ir", "Ir", "Ir", "Ir", "Ir", "Ir", "Ir", "Ir", "Ir", "Ir", "Ir", "Ir", "Ir", "Ir", "Ir", "Ir", "Ir", "Ir", "Ir", "Ir", "Ir", "Ir", "Ir", "Ir", "Ir", "Ir", "Ir", "Ir", "Ir", "Ir", "Ir", "Ir", "Ir", "Ir", "Ir", "Ir", "Ir", "Ir", "Ir", "Ir", "Ir", "Ir", "Ir", "Ir", "Ir", "Ir", "Ir", "Ir", "Ir", "Ir", "Ir", "Ir", "Ir", "Ir", "Ir", "Ir", "Ir", "Ir", "Ir", "Ir", "Ir", "Ir", "Ir", "Ir", "Ir", "Ir", "Ir", "Ir", "Ir", "Ir", "Ir", "Ir", "Ir"], "cell": [[7.6886, 0.0, 0.0], [0.0, 8.596116, 0.0], [1.890114, -0.787977, 19.69206]], "positions": [[5.745394, 3.496995, 15.563776], [5.747619, 0.953801, 16.226913], [3.819696, 2.670054, 17.148521], [3.823169, 0.11622, 18.037538], [5.745281, 1.805774, 18.826427], [9.58905, -0.776694, 19.709505], [1.942343, 1.726209, 0.924841], [3.853534, 3.417859, 1.7027], [3.85426, 0.890825, 2.622251], [1.929032, 2.583386, 3.510131], [1.939203, 0.054789, 4.151893], [3.833239, 1.735354, 14.346061], [5.758925, 3.458273, 13.156621], [1.914748, 0.922777, 12.459137], [3.837541, 2.625551, 11.609164], [3.837747, 0.071573, 10.684635], [1.914867, 1.775562, 9.859721], [3.838147, 3.478332, 9.037101], [3.839354, 0.928154, 8.102081], [5.766595, 2.626823, 7.262921], [1.925798, 0.091819, 6.560489], [3.845399, 1.829373, 5.404587], [7.67116, 7.802175, 15.55565], [7.676072, 5.249332, 16.218101], [5.746167, 6.960477, 17.112607], [5.745548, 4.415099, 18.042129], [7.664798, 6.11303, 18.808681], [3.822523, 3.534783, 19.717782], [3.853975, 6.047353, 0.916691], [5.770854, 7.726344, 1.690505], [5.771234, 5.172414, 2.593972], [3.851893, 6.887305, 3.500334], [3.854703, 4.327995, 4.168331], [5.752981, 6.038941, 14.371598], [7.684011, 7.756593, 13.150887], [3.839059, 5.222357, 12.462643], [5.759039, 6.927805, 11.606667], [5.759833, 4.370517, 10.689177], [3.838406, 6.073287, 9.860159], [5.762013, 7.777068, 9.032375], [5.762122, 5.222576, 8.114459], [7.684773, 6.92779, 7.249508], [3.838602, 4.395648, 6.573992], [5.772408, 6.097295, 5.372257], [1.901611, 3.498178, 15.558554], [1.902162, 0.950969, 16.212912], [7.672668, 2.670502, 17.148852], [7.667974, 0.116371, 18.037652], [1.901024, 1.811758, 18.818004], [5.744591, -0.779613, 19.702359], [5.76599, 1.726151, 0.924689], [7.698212, 3.424258, 1.697018], [7.697342, 0.872868, 2.587661], [5.774551, 2.583282, 3.509491], [5.768458, 0.054254, 4.152513], [7.673214, 1.735693, 14.343125], [1.916117, 3.454627, 13.154241], [5.757907, 0.923118, 12.462369], [7.680442, 2.625652, 11.613104], [7.682282, 0.071128, 10.684233], [5.761377, 1.774947, 9.860391], [7.683251, 3.478951, 9.04084], [7.684168, 0.922477, 8.100659], [1.913876, 2.626699, 7.262079], [5.75242, 0.092127, 6.561156], [7.689843, 1.824726, 5.390625], [3.81969, 7.803003, 15.555675], [3.818183, 5.249799, 16.217608], [1.901932, 6.977183, 17.144226], [1.901307, 4.417468, 18.030078], [3.825666, 6.113175, 18.808633], [7.667002, 3.534923, 19.718067], [7.698665, 6.017739, 0.914887], [1.936978, 7.726256, 1.691017], [1.93514, 5.172481, 2.594355], [7.696093, 6.898764, 3.499855], [7.698402, 4.356816, 4.166551], [1.90864, 6.032517, 14.331033], [3.83564, 7.755178, 13.150879], [7.677916, 5.222487, 12.464756], [1.914559, 6.923454, 11.60807], [1.915758, 4.370431, 10.688826], [7.682166, 6.073841, 9.860644], [1.915049, 7.77649, 9.032701], [1.916844, 5.222982, 8.113865], [3.839896, 6.925792, 7.258363], [7.682601, 4.389735, 6.575321], [1.92013, 6.097289, 5.3723]]}}, {"cell": "clean Σ9(221) tilt boundary", "k_mesh": [4, 4, 2], "energy_eV": -1147066.0286513057, "stress_GPa": [[1.8334, -0.0, -0.0], [-0.0, 0.2645, -0.0], [-0.0, -0.0, -0.5815]], "total_site_moment_bohr_magnetons": 0.0, "start_made_by": "relaxation in the learned potential PET-OMat", "start_angstrom": {"symbols": ["Ir", "Ir", "Ir", "Ir", "Ir", "Ir", "Ir", "Ir", "Ir", "Ir", "Ir", "Ir", "Ir", "Ir", "Ir", "Ir", "Ir", "Ir", "Ir", "Ir", "Ir", "Ir", "Ir", "Ir", "Ir", "Ir", "Ir", "Ir", "Ir", "Ir", "Ir", "Ir", "Ir", "Ir", "Ir", "Ir", "Ir", "Ir", "Ir", "Ir", "Ir", "Ir", "Ir", "Ir", "Ir", "Ir", "Ir", "Ir", "Ir", "Ir", "Ir", "Ir", "Ir", "Ir", "Ir", "Ir", "Ir", "Ir", "Ir", "Ir", "Ir", "Ir", "Ir", "Ir", "Ir", "Ir", "Ir", "Ir", "Ir", "Ir", "Ir", "Ir", "Ir", "Ir", "Ir", "Ir", "Ir", "Ir", "Ir", "Ir", "Ir", "Ir", "Ir", "Ir", "Ir", "Ir", "Ir", "Ir", "Ir", "Ir", "Ir", "Ir", "Ir", "Ir", "Ir", "Ir"], "cell": [[8.154992, 0.0, -0.0], [-0.0, 8.154992, -0.0], [0.0, 0.0, 21.099792]], "positions": [[0.678684, 7.547526, 16.382604], [2.037849, 1.568102, 17.001145], [0.678684, 3.905621, 17.550378], [2.037849, 6.122814, 18.220064], [0.678684, 0.233562, 18.90288], [2.037849, 2.520916, 19.515899], [0.678684, 4.768518, 20.141892], [2.037849, 7.015633, 20.797578], [0.678684, 1.164961, 0.329285], [2.037849, 3.412075, 0.98497], [0.678684, 5.659678, 1.610963], [2.037849, 7.947032, 2.223982], [0.678684, 2.05778, 2.906798], [2.037849, 4.274973, 3.576485], [0.678684, 6.612492, 4.125717], [2.037849, 0.633068, 4.744258], [2.037849, 3.47003, 15.294155], [0.678684, 5.645598, 14.675613], [2.037849, 7.983117, 14.126381], [0.678684, 2.045318, 13.456694], [2.037849, 4.311058, 12.773879], [0.678684, 6.598411, 12.160859], [2.037849, 0.691023, 11.534866], [0.678684, 2.938137, 10.879181], [2.037849, 5.242457, 10.247682], [0.678684, 7.489571, 9.591996], [2.037849, 1.582182, 8.966003], [0.678684, 3.869536, 8.352984], [2.037849, 6.135276, 7.670168], [0.678684, 0.197477, 7.000481], [2.037849, 2.534996, 6.451249], [0.678684, 4.710563, 5.832708], [3.397014, 7.547526, 16.382604], [4.75618, 1.568102, 17.001145], [3.397014, 3.905621, 17.550378], [4.75618, 6.122814, 18.220064], [3.397014, 0.233562, 18.90288], [4.75618, 2.520916, 19.515899], [3.397014, 4.768518, 20.141892], [4.75618, 7.015633, 20.797578], [3.397014, 1.164961, 0.329285], [4.75618, 3.412075, 0.98497], [3.397014, 5.659678, 1.610963], [4.75618, 7.947032, 2.223982], [3.397014, 2.05778, 2.906798], [4.75618, 4.274973, 3.576485], [3.397014, 6.612492, 4.125717], [4.75618, 0.633068, 4.744258], [4.75618, 3.47003, 15.294155], [3.397014, 5.645598, 14.675613], [4.75618, 7.983117, 14.126381], [3.397014, 2.045318, 13.456694], [4.75618, 4.311058, 12.773879], [3.397014, 6.598411, 12.160859], [4.75618, 0.691023, 11.534866], [3.397014, 2.938137, 10.879181], [4.75618, 5.242457, 10.247682], [3.397014, 7.489571, 9.591996], [4.75618, 1.582182, 8.966003], [3.397014, 3.869536, 8.352984], [4.75618, 6.135276, 7.670168], [3.397014, 0.197477, 7.000481], [4.75618, 2.534996, 6.451249], [3.397014, 4.710563, 5.832708], [6.115345, 7.547526, 16.382604], [7.47451, 1.568102, 17.001145], [6.115345, 3.905621, 17.550378], [7.47451, 6.122814, 18.220064], [6.115345, 0.233562, 18.90288], [7.47451, 2.520916, 19.515899], [6.115345, 4.768518, 20.141892], [7.47451, 7.015633, 20.797578], [6.115345, 1.164961, 0.329285], [7.47451, 3.412075, 0.98497], [6.115345, 5.659678, 1.610963], [7.47451, 7.947032, 2.223982], [6.115345, 2.05778, 2.906798], [7.47451, 4.274973, 3.576485], [6.115345, 6.612492, 4.125717], [7.47451, 0.633068, 4.744258], [7.47451, 3.47003, 15.294155], [6.115345, 5.645598, 14.675613], [7.47451, 7.983117, 14.126381], [6.115345, 2.045318, 13.456694], [7.47451, 4.311058, 12.773879], [6.115345, 6.598411, 12.160859], [7.47451, 0.691023, 11.534866], [6.115345, 2.938137, 10.879181], [7.47451, 5.242457, 10.247682], [6.115345, 7.489571, 9.591996], [7.47451, 1.582182, 8.966003], [6.115345, 3.869536, 8.352984], [7.47451, 6.135276, 7.670168], [6.115345, 0.197477, 7.000481], [7.47451, 2.534996, 6.451249], [6.115345, 4.710563, 5.832708]]}, "relaxed_by_dft_angstrom": {"symbols": ["Ir", "Ir", "Ir", "Ir", "Ir", "Ir", "Ir", "Ir", "Ir", "Ir", "Ir", "Ir", "Ir", "Ir", "Ir", "Ir", "Ir", "Ir", "Ir", "Ir", "Ir", "Ir", "Ir", "Ir", "Ir", "Ir", "Ir", "Ir", "Ir", "Ir", "Ir", "Ir", "Ir", "Ir", "Ir", "Ir", "Ir", "Ir", "Ir", "Ir", "Ir", "Ir", "Ir", "Ir", "Ir", "Ir", "Ir", "Ir", "Ir", "Ir", "Ir", "Ir", "Ir", "Ir", "Ir", "Ir", "Ir", "Ir", "Ir", "Ir", "Ir", "Ir", "Ir", "Ir", "Ir", "Ir", "Ir", "Ir", "Ir", "Ir", "Ir", "Ir", "Ir", "Ir", "Ir", "Ir", "Ir", "Ir", "Ir", "Ir", "Ir", "Ir", "Ir", "Ir", "Ir", "Ir", "Ir", "Ir", "Ir", "Ir", "Ir", "Ir", "Ir", "Ir", "Ir", "Ir"], "cell": [[8.154992, 0.0, 0.0], [0.0, 8.154992, 0.0], [0.0, 0.0, 21.099792]], "positions": [[0.678684, 7.545888, 16.38492], [2.037849, 1.570684, 17.001406], [0.678684, 3.912919, 17.555837], [2.037849, 6.133328, 18.237597], [0.678684, 0.245421, 18.905398], [2.037849, 2.519576, 19.513213], [0.678684, 4.77002, 20.144828], [2.037849, 7.016906, 20.796733], [0.678684, 1.163688, 0.330129], [2.037849, 3.410573, 0.982035], [0.678684, 5.661018, 1.613649], [2.037849, 7.935173, 2.221464], [0.678684, 2.047265, 2.889265], [2.037849, 4.267675, 3.571025], [0.678684, 6.609909, 4.125457], [2.037849, 0.634706, 4.741943], [2.037849, 3.468392, 15.291839], [0.678684, 5.64818, 14.675353], [2.037849, 7.990415, 14.120921], [0.678684, 2.055832, 13.439161], [2.037849, 4.322917, 12.77136], [0.678684, 6.597072, 12.163545], [2.037849, 0.692524, 11.531931], [0.678684, 2.93941, 10.880025], [2.037849, 5.241184, 10.246837], [0.678684, 7.488069, 9.594932], [2.037849, 1.583522, 8.963317], [0.678684, 3.857677, 8.355502], [2.037849, 6.124761, 7.687701], [0.678684, 0.190179, 7.005941], [2.037849, 2.532413, 6.45151], [0.678684, 4.712202, 5.835024], [3.397014, 7.545888, 16.38492], [4.75618, 1.570684, 17.001406], [3.397014, 3.912919, 17.555837], [4.75618, 6.133328, 18.237597], [3.397014, 0.245421, 18.905398], [4.75618, 2.519576, 19.513213], [3.397014, 4.77002, 20.144828], [4.75618, 7.016906, 20.796733], [3.397014, 1.163688, 0.330129], [4.75618, 3.410573, 0.982035], [3.397014, 5.661018, 1.613649], [4.75618, 7.935173, 2.221464], [3.397014, 2.047265, 2.889265], [4.75618, 4.267675, 3.571025], [3.397014, 6.609909, 4.125457], [4.75618, 0.634706, 4.741943], [4.75618, 3.468392, 15.291839], [3.397014, 5.64818, 14.675353], [4.75618, 7.990415, 14.120921], [3.397014, 2.055832, 13.439161], [4.75618, 4.322917, 12.77136], [3.397014, 6.597072, 12.163545], [4.75618, 0.692524, 11.531931], [3.397014, 2.93941, 10.880025], [4.75618, 5.241184, 10.246837], [3.397014, 7.488069, 9.594932], [4.75618, 1.583522, 8.963317], [3.397014, 3.857677, 8.355502], [4.75618, 6.124761, 7.687701], [3.397014, 0.190179, 7.005941], [4.75618, 2.532413, 6.45151], [3.397014, 4.712202, 5.835024], [6.115345, 7.545888, 16.38492], [7.47451, 1.570684, 17.001406], [6.115345, 3.912919, 17.555837], [7.47451, 6.133328, 18.237597], [6.115345, 0.245421, 18.905398], [7.47451, 2.519576, 19.513213], [6.115345, 4.77002, 20.144828], [7.47451, 7.016906, 20.796733], [6.115345, 1.163688, 0.330129], [7.47451, 3.410573, 0.982035], [6.115345, 5.661018, 1.613649], [7.47451, 7.935173, 2.221464], [6.115345, 2.047265, 2.889265], [7.47451, 4.267675, 3.571025], [6.115345, 6.609909, 4.125457], [7.47451, 0.634706, 4.741943], [7.47451, 3.468392, 15.291839], [6.115345, 5.64818, 14.675353], [7.47451, 7.990415, 14.120921], [6.115345, 2.055832, 13.439161], [7.47451, 4.322917, 12.77136], [6.115345, 6.597072, 12.163545], [7.47451, 0.692524, 11.531931], [6.115345, 2.93941, 10.880025], [7.47451, 5.241184, 10.246837], [6.115345, 7.488069, 9.594932], [7.47451, 1.583522, 8.963317], [6.115345, 3.857677, 8.355502], [7.47451, 6.124761, 7.687701], [6.115345, 0.190179, 7.005941], [7.47451, 2.532413, 6.45151], [6.115345, 4.712202, 5.835024]]}}, {"cell": "Σ9(221) tilt boundary with one Mn", "site": "in place of one Ir, 0.0 Å from site 6, with like sites only 2.70 Å apart, 12 neighbours at 2.65–2.74 Å and the next at 3.78, +3.6 µB", "energy_from_the_grain_eV": -0.163, "dft_version": "0.2.0", "k_mesh": [4, 4, 2], "energy_eV": -1139022.4152023902, "stress_GPa": [[2.1051, -0.0, -0.0], [-0.0, 0.4295, -0.1214], [-0.0, -0.1214, -0.3418]], "total_site_moment_bohr_magnetons": 2.67, "start_made_by": "relaxation in the learned potential PET-OMat", "start_angstrom": {"symbols": ["Ir", "Ir", "Ir", "Ir", "Ir", "Ir", "Ir", "Ir", "Ir", "Ir", "Mn", "Ir", "Ir", "Ir", "Ir", "Ir", "Ir", "Ir", "Ir", "Ir", "Ir", "Ir", "Ir", "Ir", "Ir", "Ir", "Ir", "Ir", "Ir", "Ir", "Ir", "Ir", "Ir", "Ir", "Ir", "Ir", "Ir", "Ir", "Ir", "Ir", "Ir", "Ir", "Ir", "Ir", "Ir", "Ir", "Ir", "Ir", "Ir", "Ir", "Ir", "Ir", "Ir", "Ir", "Ir", "Ir", "Ir", "Ir", "Ir", "Ir", "Ir", "Ir", "Ir", "Ir", "Ir", "Ir", "Ir", "Ir", "Ir", "Ir", "Ir", "Ir", "Ir", "Ir", "Ir", "Ir", "Ir", "Ir", "Ir", "Ir", "Ir", "Ir", "Ir", "Ir", "Ir", "Ir", "Ir", "Ir", "Ir", "Ir", "Ir", "Ir", "Ir", "Ir", "Ir", "Ir"], "cell": [[8.154992, 0.0, 0.0], [0.0, 8.154992, 0.0], [0.0, 0.0, 21.099792]], "positions": [[0.679628, 7.550853, 16.391166], [2.03805, 1.575138, 17.006995], [0.679628, 3.923626, 17.564187], [2.037407, 6.139025, 18.244974], [0.679628, 0.250681, 18.914326], [2.03753, 2.521987, 19.523623], [0.679628, 4.779141, 20.166821], [2.030237, 7.012932, 20.806715], [0.679628, 1.162519, 0.339102], [2.027175, 3.424511, 0.991344], [0.679628, 5.655155, 1.642135], [2.032182, 7.926578, 2.217649], [0.679628, 2.053952, 2.889451], [2.031592, 4.271862, 3.564757], [0.679628, 6.605681, 4.103751], [2.035683, 0.638663, 4.741147], [2.037372, 3.472222, 15.299515], [0.679628, 5.652963, 14.681201], [2.03886, 7.993859, 14.12528], [0.679628, 2.060131, 13.443461], [2.039064, 4.32703, 12.776653], [0.679628, 6.601395, 12.16784], [2.038821, 0.697507, 11.535795], [0.679628, 2.945505, 10.883413], [2.03858, 5.245694, 10.249592], [0.679628, 7.493172, 9.598329], [2.039305, 1.589731, 8.967477], [0.679628, 3.863857, 8.353768], [2.037335, 6.131008, 7.689314], [0.679628, 0.200457, 7.014062], [2.039302, 2.537343, 6.454111], [0.679628, 4.714412, 5.826318], [3.399346, 7.55124, 16.388137], [4.757124, 1.575514, 17.026861], [3.396824, 3.91791, 17.566107], [4.757124, 6.138369, 18.249626], [3.399364, 0.250054, 18.907598], [4.757124, 2.531826, 19.526275], [3.39327, 4.77905, 20.162227], [4.757124, 7.027702, 20.812647], [3.400191, 1.159104, 0.336258], [4.757124, 3.419045, 0.990625], [3.365404, 5.662897, 1.620457], [4.757124, 7.929674, 2.228377], [3.399837, 2.052866, 2.892873], [4.757124, 4.256327, 3.575525], [3.3896, 6.609298, 4.119617], [4.757124, 0.630504, 4.745861], [4.757124, 3.468923, 15.301152], [3.398181, 5.651865, 14.681446], [4.757124, 7.991661, 14.122301], [3.398553, 2.059929, 13.445243], [4.757124, 4.326817, 12.777485], [3.397678, 6.601064, 12.167114], [4.757124, 0.696515, 11.533963], [3.398097, 2.944582, 10.884849], [4.757124, 5.245722, 10.250634], [3.3983, 7.492756, 9.596458], [4.757124, 1.589762, 8.965342], [3.397899, 3.861993, 8.357758], [4.757124, 6.129718, 7.689614], [3.396686, 0.196663, 7.008398], [4.757124, 2.538754, 6.449689], [3.398172, 4.719748, 5.836948], [6.114902, 7.55124, 16.388137], [7.476197, 1.575138, 17.006995], [6.117423, 3.91791, 17.566107], [7.47684, 6.139025, 18.244974], [6.114884, 0.250054, 18.907598], [7.476718, 2.521987, 19.523623], [6.120978, 4.77905, 20.162227], [7.484011, 7.012932, 20.806715], [6.114056, 1.159104, 0.336258], [7.487073, 3.424511, 0.991344], [6.148844, 5.662897, 1.620457], [7.482065, 7.926578, 2.217649], [6.114411, 2.052866, 2.892873], [7.482656, 4.271862, 3.564757], [6.124647, 6.609298, 4.119617], [7.478564, 0.638663, 4.741147], [7.476875, 3.472222, 15.299515], [6.116066, 5.651865, 14.681446], [7.475387, 7.993859, 14.12528], [6.115694, 2.059929, 13.445243], [7.475184, 4.32703, 12.776653], [6.11657, 6.601064, 12.167114], [7.475426, 0.697507, 11.535795], [6.116151, 2.944582, 10.884849], [7.475668, 5.245694, 10.249592], [6.115948, 7.492756, 9.596458], [7.474942, 1.589731, 8.967477], [6.116348, 3.861993, 8.357758], [7.476913, 6.131008, 7.689314], [6.117562, 0.196663, 7.008398], [7.474946, 2.537343, 6.454111], [6.116076, 4.719748, 5.836948]]}, "relaxed_by_dft_angstrom": {"symbols": ["Ir", "Ir", "Ir", "Ir", "Ir", "Ir", "Ir", "Ir", "Ir", "Ir", "Mn", "Ir", "Ir", "Ir", "Ir", "Ir", "Ir", "Ir", "Ir", "Ir", "Ir", "Ir", "Ir", "Ir", "Ir", "Ir", "Ir", "Ir", "Ir", "Ir", "Ir", "Ir", "Ir", "Ir", "Ir", "Ir", "Ir", "Ir", "Ir", "Ir", "Ir", "Ir", "Ir", "Ir", "Ir", "Ir", "Ir", "Ir", "Ir", "Ir", "Ir", "Ir", "Ir", "Ir", "Ir", "Ir", "Ir", "Ir", "Ir", "Ir", "Ir", "Ir", "Ir", "Ir", "Ir", "Ir", "Ir", "Ir", "Ir", "Ir", "Ir", "Ir", "Ir", "Ir", "Ir", "Ir", "Ir", "Ir", "Ir", "Ir", "Ir", "Ir", "Ir", "Ir", "Ir", "Ir", "Ir", "Ir", "Ir", "Ir", "Ir", "Ir", "Ir", "Ir", "Ir", "Ir"], "cell": [[8.154992, 0.0, 0.0], [0.0, 8.154992, 0.0], [0.0, 0.0, 21.099792]], "positions": [[0.679628, 7.545482, 16.393633], [2.038415, 1.57043, 16.999725], [0.679628, 3.922077, 17.562368], [2.037905, 6.134902, 18.238216], [0.679628, 0.250681, 18.912493], [2.037608, 2.516412, 19.52003], [0.679628, 4.769178, 20.157747], [2.031073, 7.015055, 20.799292], [0.679628, 1.158451, 0.338879], [2.034758, 3.404456, 0.987791], [0.679628, 5.6502, 1.654771], [2.037937, 7.934828, 2.221555], [0.679628, 2.054751, 2.891398], [2.032719, 4.260315, 3.582385], [0.679628, 6.613062, 4.126792], [2.039186, 0.637898, 4.744063], [2.039086, 3.476532, 15.299431], [0.679628, 5.655014, 14.676762], [2.038306, 7.998186, 14.127742], [0.679628, 2.063387, 13.44666], [2.038667, 4.329159, 12.774789], [0.679628, 6.605262, 12.166809], [2.038344, 0.701069, 11.537294], [0.679628, 2.948013, 10.882836], [2.038992, 5.249763, 10.249513], [0.679628, 7.498174, 9.599406], [2.038824, 1.592985, 8.969057], [0.679628, 3.867702, 8.354354], [2.037186, 6.137416, 7.689328], [0.679628, 0.203445, 7.011006], [2.039016, 2.540681, 6.453318], [0.679628, 4.716746, 5.832289], [3.400153, 7.545167, 16.387504], [4.757124, 1.574185, 17.024205], [3.397617, 3.912656, 17.566111], [4.757124, 6.131693, 18.247066], [3.401912, 0.246027, 18.902318], [4.757124, 2.53024, 19.523862], [3.391197, 4.773759, 20.164056], [4.757124, 7.023882, 20.810097], [3.402241, 1.151689, 0.334346], [4.757124, 3.416392, 0.991924], [3.37543, 5.657695, 1.620969], [4.757124, 7.927452, 2.226286], [3.401842, 2.050673, 2.893328], [4.757124, 4.251731, 3.582499], [3.387986, 6.607859, 4.114458], [4.757124, 0.627095, 4.748588], [4.757124, 3.472523, 15.298413], [3.398077, 5.654847, 14.676942], [4.757124, 7.997056, 14.123897], [3.398894, 2.062424, 13.445813], [4.757124, 4.32838, 12.776347], [3.397661, 6.605195, 12.166744], [4.757124, 0.69958, 11.534536], [3.398189, 2.947161, 10.883013], [4.757124, 5.249629, 10.250632], [3.398623, 7.497458, 9.598519], [4.757124, 1.594203, 8.965067], [3.398009, 3.867812, 8.356641], [4.757124, 6.137066, 7.688425], [3.397672, 0.200561, 7.011235], [4.757124, 2.542727, 6.446416], [3.399097, 4.727476, 5.840323], [6.114095, 7.545167, 16.387504], [7.475833, 1.57043, 16.999725], [6.116631, 3.912656, 17.566111], [7.476343, 6.134902, 18.238216], [6.112335, 0.246027, 18.902318], [7.47664, 2.516412, 19.52003], [6.12305, 4.773759, 20.164056], [7.483175, 7.015055, 20.799292], [6.112007, 1.151689, 0.334346], [7.47949, 3.404456, 0.987791], [6.138818, 5.657695, 1.620969], [7.476311, 7.934828, 2.221555], [6.112406, 2.050673, 2.893328], [7.481529, 4.260315, 3.582385], [6.126261, 6.607859, 4.114458], [7.475061, 0.637898, 4.744063], [7.475161, 3.476532, 15.299431], [6.116171, 5.654847, 14.676942], [7.475942, 7.998186, 14.127742], [6.115354, 2.062424, 13.445813], [7.47558, 4.329159, 12.774789], [6.116587, 6.605195, 12.166744], [7.475904, 0.701069, 11.537294], [6.116059, 2.947161, 10.883013], [7.475256, 5.249763, 10.249513], [6.115625, 7.497458, 9.598519], [7.475424, 1.592985, 8.969057], [6.116239, 3.867812, 8.356641], [7.477061, 6.137416, 7.689328], [6.116576, 0.200561, 7.011235], [7.475232, 2.540681, 6.453318], [6.115151, 4.727476, 5.840323]]}}, {"cell": "Σ9(221) tilt boundary with one Mn", "site": "in place of one Ir, 0.1 Å from site 2, with like sites only 2.72 Å apart, 10 neighbours at 2.52–2.78 Å and the next at 3.26, +3.5 µB", "energy_from_the_grain_eV": -0.123, "dft_version": "0.2.0", "k_mesh": [4, 4, 2], "energy_eV": -1139022.3747552463, "stress_GPa": [[2.0757, -0.0, -0.0], [-0.0, 0.3057, -0.119], [-0.0, -0.119, -0.3194]], "total_site_moment_bohr_magnetons": 2.71, "start_made_by": "relaxation in the learned potential PET-OMat", "start_angstrom": {"symbols": ["Ir", "Ir", "Ir", "Ir", "Ir", "Ir", "Ir", "Ir", "Ir", "Ir", "Ir", "Ir", "Ir", "Ir", "Ir", "Ir", "Ir", "Ir", "Ir", "Ir", "Ir", "Ir", "Ir", "Ir", "Ir", "Ir", "Ir", "Ir", "Ir", "Ir", "Ir", "Ir", "Ir", "Ir", "Ir", "Ir", "Ir", "Ir", "Ir", "Ir", "Ir", "Ir", "Ir", "Ir", "Ir", "Ir", "Ir", "Ir", "Ir", "Ir", "Ir", "Ir", "Ir", "Ir", "Ir", "Ir", "Ir", "Ir", "Ir", "Ir", "Ir", "Ir", "Ir", "Ir", "Ir", "Ir", "Ir", "Ir", "Ir", "Ir", "Ir", "Ir", "Ir", "Ir", "Ir", "Ir", "Ir", "Ir", "Ir", "Ir", "Ir", "Mn", "Ir", "Ir", "Ir", "Ir", "Ir", "Ir", "Ir", "Ir", "Ir", "Ir", "Ir", "Ir", "Ir", "Ir"], "cell": [[8.154992, 0.0, 0.0], [0.0, 8.154992, 0.0], [0.0, 0.0, 21.099792]], "positions": [[0.668411, 7.540915, 16.384726], [2.038793, 1.559783, 16.991157], [0.676049, 3.906574, 17.550825], [2.038793, 6.129988, 18.237023], [0.679956, 0.243641, 18.903173], [2.038793, 2.517153, 19.508886], [0.6791, 4.768089, 20.143112], [2.038793, 7.015151, 20.796282], [0.679898, 1.162355, 0.330989], [2.038793, 3.409735, 0.981667], [0.679375, 5.660352, 1.613824], [2.038793, 7.935452, 2.222755], [0.680134, 2.048204, 2.892267], [2.038793, 4.267647, 3.574099], [0.679626, 6.611464, 4.125434], [2.038793, 0.636059, 4.748475], [2.038793, 3.477389, 15.293755], [0.663733, 5.651831, 14.673568], [2.038793, 7.996303, 14.136708], [0.678307, 2.070132, 13.446593], [2.038793, 4.318497, 12.785455], [0.676981, 6.602079, 12.181201], [2.038793, 0.697019, 11.546027], [0.680803, 2.947511, 10.884681], [2.038793, 5.248793, 10.258761], [0.678774, 7.49617, 9.605829], [2.038793, 1.600097, 8.984887], [0.678575, 3.867622, 8.361049], [2.038793, 6.133339, 7.696572], [0.682259, 0.20118, 7.018387], [2.038793, 2.537162, 6.460883], [0.680468, 4.718664, 5.840066], [3.409175, 7.540915, 16.384726], [4.75741, 1.574869, 17.003969], [3.401537, 3.906574, 17.550825], [4.760408, 6.130938, 18.230381], [3.39763, 0.243641, 18.903173], [4.757204, 2.517473, 19.513871], [3.398486, 4.768089, 20.143112], [4.757456, 7.015474, 20.79398], [3.397688, 1.162355, 0.330989], [4.756863, 3.410014, 0.983725], [3.398211, 5.660352, 1.613824], [4.757163, 7.935119, 2.223191], [3.397452, 2.048204, 2.892267], [4.757194, 4.266289, 3.577041], [3.39796, 6.611464, 4.125434], [4.75804, 0.635366, 4.74959], [4.78021, 3.495547, 15.293227], [3.413853, 5.651831, 14.673568], [4.759435, 7.98416, 14.124987], [3.399279, 2.070132, 13.446593], [4.776739, 4.348334, 12.790861], [3.400605, 6.602079, 12.181201], [4.760684, 0.699868, 11.546009], [3.396783, 2.947511, 10.884681], [4.759458, 5.253014, 10.258651], [3.398812, 7.49617, 9.605829], [4.757661, 1.594623, 8.971542], [3.399011, 3.867622, 8.361049], [4.755557, 6.131417, 7.694889], [3.395327, 0.20118, 7.018387], [4.757715, 2.540213, 6.455753], [3.397118, 4.718664, 5.840066], [6.116289, 7.539948, 16.363415], [7.475168, 1.574869, 17.003969], [6.116289, 3.916114, 17.552778], [7.47217, 6.130938, 18.230381], [6.116289, 0.24597, 18.90234], [7.475374, 2.517473, 19.513871], [6.116289, 4.767942, 20.145018], [7.475122, 7.015474, 20.79398], [6.116289, 1.162188, 0.329823], [7.475715, 3.410014, 0.983725], [6.116289, 5.660528, 1.614736], [7.475415, 7.935119, 2.223191], [6.116289, 2.046576, 2.890434], [7.475384, 4.266289, 3.577041], [6.116289, 6.610726, 4.125483], [7.474538, 0.635366, 4.74959], [7.452369, 3.495547, 15.293227], [6.116289, 5.647928, 14.707001], [7.473143, 7.98416, 14.124987], [6.116289, 2.072717, 13.449879], [7.45584, 4.348334, 12.790861], [6.116289, 6.596492, 12.201118], [7.471895, 0.699868, 11.546009], [6.116289, 2.949062, 10.895319], [7.473121, 5.253014, 10.258651], [6.116289, 7.502422, 9.590889], [7.474917, 1.594623, 8.971542], [6.116289, 3.866511, 8.366585], [7.477021, 6.131417, 7.694889], [6.116289, 0.199246, 7.02346], [7.474863, 2.540213, 6.455753], [6.116289, 4.719597, 5.841712]]}, "relaxed_by_dft_angstrom": {"symbols": ["Ir", "Ir", "Ir", "Ir", "Ir", "Ir", "Ir", "Ir", "Ir", "Ir", "Ir", "Ir", "Ir", "Ir", "Ir", "Ir", "Ir", "Ir", "Ir", "Ir", "Ir", "Ir", "Ir", "Ir", "Ir", "Ir", "Ir", "Ir", "Ir", "Ir", "Ir", "Ir", "Ir", "Ir", "Ir", "Ir", "Ir", "Ir", "Ir", "Ir", "Ir", "Ir", "Ir", "Ir", "Ir", "Ir", "Ir", "Ir", "Ir", "Ir", "Ir", "Ir", "Ir", "Ir", "Ir", "Ir", "Ir", "Ir", "Ir", "Ir", "Ir", "Ir", "Ir", "Ir", "Ir", "Ir", "Ir", "Ir", "Ir", "Ir", "Ir", "Ir", "Ir", "Ir", "Ir", "Ir", "Ir", "Ir", "Ir", "Ir", "Ir", "Mn", "Ir", "Ir", "Ir", "Ir", "Ir", "Ir", "Ir", "Ir", "Ir", "Ir", "Ir", "Ir", "Ir", "Ir"], "cell": [[8.154992, 0.0, 0.0], [0.0, 8.154992, 0.0], [0.0, 0.0, 21.099792]], "positions": [[0.669739, 7.558845, 16.382448], [2.038793, 1.573237, 17.003928], [0.678227, 3.924855, 17.546429], [2.038793, 6.142897, 18.237097], [0.681959, 0.251267, 18.911527], [2.038793, 2.531387, 19.51094], [0.67858, 4.781433, 20.143871], [2.038793, 7.023531, 20.799054], [0.680895, 1.173281, 0.332897], [2.038793, 3.419957, 0.982104], [0.679673, 5.669321, 1.616295], [2.038793, 7.944551, 2.224242], [0.679954, 2.057838, 2.894172], [2.038793, 4.277886, 3.57184], [0.679752, 6.616786, 4.129419], [2.038793, 0.641842, 4.74532], [2.038793, 3.46345, 15.290373], [0.676382, 5.641296, 14.676084], [2.038793, 7.975664, 14.128307], [0.681215, 2.054575, 13.439784], [2.038793, 4.303191, 12.781041], [0.672955, 6.587205, 12.177789], [2.038793, 0.681334, 11.542657], [0.682289, 2.936061, 10.879796], [2.038793, 5.23777, 10.253876], [0.678118, 7.485565, 9.602343], [2.038793, 1.588682, 8.981908], [0.679189, 3.860883, 8.358102], [2.038793, 6.126984, 7.693897], [0.683669, 0.190483, 7.008613], [2.038793, 2.53238, 6.460881], [0.680349, 4.713204, 5.836941], [3.407847, 7.558845, 16.382448], [4.753012, 1.589283, 17.024751], [3.399359, 3.924855, 17.546429], [4.761771, 6.143184, 18.226111], [3.395627, 0.251267, 18.911527], [4.755752, 2.531988, 19.522363], [3.399006, 4.781433, 20.143871], [4.75903, 7.025878, 20.797042], [3.396691, 1.173281, 0.332897], [4.757064, 3.421231, 0.985588], [3.397913, 5.669321, 1.616295], [4.756798, 7.945336, 2.225301], [3.397632, 2.057838, 2.894172], [4.757876, 4.277002, 3.573435], [3.397834, 6.616786, 4.129419], [4.757193, 0.640976, 4.747958], [4.774255, 3.461259, 15.290684], [3.401204, 5.641296, 14.676084], [4.757671, 7.974013, 14.122453], [3.396371, 2.054575, 13.439784], [4.770442, 4.325548, 12.779291], [3.404631, 6.587205, 12.177789], [4.758697, 0.688962, 11.540901], [3.395297, 2.936061, 10.879796], [4.762216, 5.242517, 10.255746], [3.399469, 7.485565, 9.602343], [4.757386, 1.58391, 8.966183], [3.398397, 3.860883, 8.358102], [4.75492, 6.124935, 7.688004], [3.393917, 0.190483, 7.008613], [4.758276, 2.536418, 6.459152], [3.397237, 4.713204, 5.836941], [6.116289, 7.587577, 16.373351], [7.479566, 1.589283, 17.024751], [6.116289, 3.922567, 17.552153], [7.470807, 6.143184, 18.226111], [6.116289, 0.258569, 18.909694], [7.476826, 2.531988, 19.522363], [6.116289, 4.779878, 20.14436], [7.473548, 7.025878, 20.797042], [6.116289, 1.173406, 0.334776], [7.475514, 3.421231, 0.985588], [6.116289, 5.669191, 1.615793], [7.47578, 7.945336, 2.225301], [6.116289, 2.055469, 2.895297], [7.474702, 4.277002, 3.573435], [6.116289, 6.615059, 4.127389], [7.475385, 0.640976, 4.747958], [7.458323, 3.461259, 15.290684], [6.116289, 5.635451, 14.77522], [7.474907, 7.974013, 14.122453], [6.116289, 2.058314, 13.450417], [7.462136, 4.325548, 12.779291], [6.116289, 6.591842, 12.182695], [7.473882, 0.688962, 11.540901], [6.116289, 2.936167, 10.893955], [7.470362, 5.242517, 10.255746], [6.116289, 7.496964, 9.585765], [7.475192, 1.58391, 8.966183], [6.116289, 3.860595, 8.366088], [7.477658, 6.124935, 7.688004], [6.116289, 0.192513, 7.020675], [7.474302, 2.536418, 6.459152], [6.116289, 4.71355, 5.840123]]}}, {"cell": "Σ9(221) tilt boundary with one Mn", "site": "in place of one Ir, 0.0 Å from site 5, with like sites only 2.72 Å apart, 12 neighbours at 2.64–2.72 Å and the next at 3.80, +3.4 µB", "energy_from_the_grain_eV": -0.047, "dft_version": "0.2.0", "k_mesh": [4, 4, 2], "energy_eV": -1139022.2987800252, "stress_GPa": [[2.0885, -0.0, -0.0], [-0.0, 0.5591, 0.111], [-0.0, 0.111, -0.1756]], "total_site_moment_bohr_magnetons": 2.42, "start_made_by": "relaxation in the learned potential PET-OMat", "start_angstrom": {"symbols": ["Ir", "Ir", "Ir", "Ir", "Ir", "Ir", "Ir", "Ir", "Ir", "Ir", "Ir", "Ir", "Ir", "Ir", "Ir", "Ir", "Ir", "Ir", "Ir", "Ir", "Ir", "Ir", "Ir", "Ir", "Ir", "Ir", "Ir", "Ir", "Ir", "Ir", "Ir", "Ir", "Ir", "Ir", "Ir", "Ir", "Ir", "Ir", "Ir", "Ir", "Ir", "Ir", "Ir", "Ir", "Ir", "Ir", "Ir", "Ir", "Ir", "Ir", "Ir", "Ir", "Ir", "Ir", "Ir", "Ir", "Ir", "Ir", "Ir", "Ir", "Ir", "Ir", "Ir", "Ir", "Ir", "Ir", "Ir", "Ir", "Ir", "Ir", "Ir", "Ir", "Ir", "Ir", "Ir", "Mn", "Ir", "Ir", "Ir", "Ir", "Ir", "Ir", "Ir", "Ir", "Ir", "Ir", "Ir", "Ir", "Ir", "Ir", "Ir", "Ir", "Ir", "Ir", "Ir", "Ir"], "cell": [[8.154992, 0.0, 0.0], [0.0, 8.154992, 0.0], [0.0, 0.0, 21.099792]], "positions": [[0.677957, 7.547885, 16.393038], [2.037701, 1.571979, 17.007702], [0.678488, 3.919058, 17.562621], [2.036777, 6.139991, 18.249763], [0.677622, 0.24964, 18.916892], [2.036751, 2.526999, 19.51887], [0.676593, 4.776698, 20.157088], [2.034208, 7.02615, 20.813506], [0.669425, 1.159983, 0.352494], [2.04107, 3.410259, 0.988221], [0.671122, 5.677933, 1.629071], [2.009596, 7.937365, 2.227858], [0.66986, 2.039059, 2.883408], [2.040843, 4.276289, 3.575848], [0.659658, 6.631717, 4.117083], [2.034159, 0.63573, 4.736961], [2.040393, 3.473479, 15.299757], [0.679976, 5.652505, 14.678565], [2.038664, 7.993717, 14.12654], [0.6796, 2.059157, 13.443622], [2.039, 4.325384, 12.775342], [0.679621, 6.600504, 12.165798], [2.038909, 0.695701, 11.534433], [0.67936, 2.942437, 10.88211], [2.038495, 5.243541, 10.24879], [0.679363, 7.490747, 9.595841], [2.039154, 1.5858, 8.964757], [0.679134, 3.859924, 8.354962], [2.038921, 6.126969, 7.688772], [0.676034, 0.194187, 7.002565], [2.039836, 2.53285, 6.452566], [0.677841, 4.713742, 5.832817], [3.397958, 7.546987, 16.393597], [4.758216, 1.571979, 17.007702], [3.397958, 3.904241, 17.578921], [4.75914, 6.139991, 18.249763], [3.397958, 0.250407, 18.918215], [4.759166, 2.526999, 19.51887], [3.397958, 4.782551, 20.156663], [4.761709, 7.02615, 20.813506], [3.397958, 1.178712, 0.343586], [4.754847, 3.410259, 0.988221], [3.397958, 5.669734, 1.622228], [4.786321, 7.937365, 2.227858], [3.397958, 2.046035, 2.890336], [4.755074, 4.276289, 3.575848], [3.397958, 6.609263, 4.122932], [4.761758, 0.63573, 4.736961], [4.755523, 3.473479, 15.299757], [3.397958, 5.654129, 14.677275], [4.757252, 7.993717, 14.12654], [3.397958, 2.059374, 13.444964], [4.756917, 4.325384, 12.775342], [3.397958, 6.600651, 12.165395], [4.757008, 0.695701, 11.534433], [3.397958, 2.942042, 10.883265], [4.757422, 5.243541, 10.24879], [3.397958, 7.490933, 9.594959], [4.756763, 1.5858, 8.964757], [3.397958, 3.858615, 8.357118], [4.756996, 6.126969, 7.688772], [3.397958, 0.191661, 7.001946], [4.756081, 2.53285, 6.452566], [3.397958, 4.713062, 5.840146], [6.117959, 7.547885, 16.393038], [7.475454, 1.574305, 17.012024], [6.117429, 3.919058, 17.562621], [7.475454, 6.139292, 18.252787], [6.118295, 0.24964, 18.916892], [7.475454, 2.524546, 19.524568], [6.119324, 4.776698, 20.157088], [7.475454, 7.036024, 20.841932], [6.126492, 1.159983, 0.352494], [7.475454, 3.411185, 0.992643], [6.124795, 5.677933, 1.629071], [7.475454, 7.929048, 2.226926], [6.126057, 2.039059, 2.883408], [7.475454, 4.280278, 3.572527], [6.136258, 6.631717, 4.117083], [7.475454, 0.640885, 4.706707], [7.475454, 3.471766, 15.298059], [6.11594, 5.652505, 14.678565], [7.475454, 7.992744, 14.125135], [6.116317, 2.059157, 13.443622], [7.475454, 4.325293, 12.775282], [6.116295, 6.600504, 12.165798], [7.475454, 0.696546, 11.534445], [6.116556, 2.942437, 10.88211], [7.475454, 5.24345, 10.248714], [6.116554, 7.490747, 9.595841], [7.475454, 1.585365, 8.961319], [6.116782, 3.859924, 8.354962], [7.475454, 6.127014, 7.688991], [6.119883, 0.194187, 7.002565], [7.475454, 2.531651, 6.449228], [6.118076, 4.713742, 5.832817]]}, "relaxed_by_dft_angstrom": {"symbols": ["Ir", "Ir", "Ir", "Ir", "Ir", "Ir", "Ir", "Ir", "Ir", "Ir", "Ir", "Ir", "Ir", "Ir", "Ir", "Ir", "Ir", "Ir", "Ir", "Ir", "Ir", "Ir", "Ir", "Ir", "Ir", "Ir", "Ir", "Ir", "Ir", "Ir", "Ir", "Ir", "Ir", "Ir", "Ir", "Ir", "Ir", "Ir", "Ir", "Ir", "Ir", "Ir", "Ir", "Ir", "Ir", "Ir", "Ir", "Ir", "Ir", "Ir", "Ir", "Ir", "Ir", "Ir", "Ir", "Ir", "Ir", "Ir", "Ir", "Ir", "Ir", "Ir", "Ir", "Ir", "Ir", "Ir", "Ir", "Ir", "Ir", "Ir", "Ir", "Ir", "Ir", "Ir", "Ir", "Mn", "Ir", "Ir", "Ir", "Ir", "Ir", "Ir", "Ir", "Ir", "Ir", "Ir", "Ir", "Ir", "Ir", "Ir", "Ir", "Ir", "Ir", "Ir", "Ir", "Ir"], "cell": [[8.154992, 0.0, 0.0], [0.0, 8.154992, 0.0], [0.0, 0.0, 21.099792]], "positions": [[0.678554, 7.547277, 16.391357], [2.037527, 1.570439, 17.004806], [0.679111, 3.922036, 17.558423], [2.037256, 6.139315, 18.247799], [0.676926, 0.250778, 18.915257], [2.036916, 2.531648, 19.510887], [0.676512, 4.77488, 20.157209], [2.034412, 7.028285, 20.812093], [0.674648, 1.169844, 0.342621], [2.043966, 3.410258, 0.986447], [0.676117, 5.670523, 1.628839], [2.021555, 7.94422, 2.229294], [0.673011, 2.04985, 2.892895], [2.043814, 4.285968, 3.571493], [0.662059, 6.634767, 4.132109], [2.033941, 0.638222, 4.738223], [2.040933, 3.469866, 15.297505], [0.679654, 5.649535, 14.680024], [2.039296, 7.991416, 14.126642], [0.678579, 2.055822, 13.44438], [2.038673, 4.322707, 12.775267], [0.679811, 6.59883, 12.167176], [2.039221, 0.692853, 11.535182], [0.679299, 2.93954, 10.881882], [2.038861, 5.241462, 10.250712], [0.67836, 7.487699, 9.596094], [2.03917, 1.582557, 8.966897], [0.680375, 3.859498, 8.35712], [2.041463, 6.125112, 7.688116], [0.678606, 0.189835, 7.00461], [2.039676, 2.529181, 6.459528], [0.679217, 4.708606, 5.831793], [3.397958, 7.54639, 16.393975], [4.75839, 1.570439, 17.004806], [3.397958, 3.90823, 17.577434], [4.758661, 6.139315, 18.247799], [3.397958, 0.251456, 18.918728], [4.759, 2.531648, 19.510887], [3.397958, 4.783355, 20.15755], [4.761505, 7.028285, 20.812093], [3.397958, 1.1831, 0.342466], [4.75195, 3.410258, 0.986447], [3.397958, 5.674573, 1.624462], [4.774361, 7.94422, 2.229294], [3.397958, 2.055939, 2.895299], [4.752102, 4.285968, 3.571493], [3.397958, 6.610514, 4.131089], [4.761975, 0.638222, 4.738223], [4.754984, 3.469866, 15.297505], [3.397958, 5.651376, 14.678233], [4.756621, 7.991416, 14.126642], [3.397958, 2.056593, 13.446507], [4.757244, 4.322707, 12.775267], [3.397958, 6.598209, 12.166915], [4.756696, 0.692853, 11.535182], [3.397958, 2.939308, 10.883972], [4.757055, 5.241462, 10.250712], [3.397958, 7.488117, 9.59622], [4.756747, 1.582557, 8.966897], [3.397958, 3.858006, 8.358496], [4.754453, 6.125112, 7.688116], [3.397958, 0.188194, 7.003208], [4.75624, 2.529181, 6.459528], [3.397958, 4.70986, 5.839619], [6.117363, 7.547277, 16.391357], [7.475454, 1.576226, 17.012162], [6.116805, 3.922036, 17.558423], [7.475454, 6.135722, 18.24119], [6.118991, 0.250778, 18.915257], [7.475454, 2.528168, 19.5215], [6.119405, 4.77488, 20.157209], [7.475454, 7.032027, 20.822367], [6.121268, 1.169844, 0.342621], [7.475454, 3.414523, 0.992752], [6.1198, 5.670523, 1.628839], [7.475454, 7.943443, 2.216397], [6.122905, 2.04985, 2.892895], [7.475454, 4.283541, 3.570911], [6.133858, 6.634767, 4.132109], [7.475454, 0.643653, 4.716724], [7.475454, 3.470327, 15.297136], [6.116263, 5.649535, 14.680024], [7.475454, 7.989885, 14.125309], [6.117337, 2.055822, 13.44438], [7.475454, 4.322965, 12.774662], [6.116106, 6.59883, 12.167176], [7.475454, 0.693661, 11.536173], [6.116617, 2.93954, 10.881882], [7.475454, 5.241761, 10.248289], [6.117556, 7.487699, 9.596094], [7.475454, 1.581227, 8.962543], [6.115542, 3.859498, 8.35712], [7.475454, 6.124043, 7.685758], [6.11731, 0.189835, 7.00461], [7.475454, 2.532498, 6.454749], [6.1167, 4.708606, 5.831793]]}}, {"cell": "clean Σ5(100) twist boundary", "k_mesh": [4, 4, 2], "energy_eV": -1194859.4701847893, "stress_GPa": [[1.1588, 0.0, -0.0], [0.0, 1.1588, -0.0], [-0.0, -0.0, -0.0754]], "total_site_moment_bohr_magnetons": 0.0, "start_made_by": "relaxation in the learned potential PET-OMat", "start_angstrom": {"symbols": ["Ir", "Ir", "Ir", "Ir", "Ir", "Ir", "Ir", "Ir", "Ir", "Ir", "Ir", "Ir", "Ir", "Ir", "Ir", "Ir", "Ir", "Ir", "Ir", "Ir", "Ir", "Ir", "Ir", "Ir", "Ir", "Ir", "Ir", "Ir", "Ir", "Ir", "Ir", "Ir", "Ir", "Ir", "Ir", "Ir", "Ir", "Ir", "Ir", "Ir", "Ir", "Ir", "Ir", "Ir", "Ir", "Ir", "Ir", "Ir", "Ir", "Ir", "Ir", "Ir", "Ir", "Ir", "Ir", "Ir", "Ir", "Ir", "Ir", "Ir", "Ir", "Ir", "Ir", "Ir", "Ir", "Ir", "Ir", "Ir", "Ir", "Ir", "Ir", "Ir", "Ir", "Ir", "Ir", "Ir", "Ir", "Ir", "Ir", "Ir", "Ir", "Ir", "Ir", "Ir", "Ir", "Ir", "Ir", "Ir", "Ir", "Ir", "Ir", "Ir", "Ir", "Ir", "Ir", "Ir", "Ir", "Ir", "Ir", "Ir"], "cell": [[8.154992, -2.718331, 0.0], [2.718331, 8.154992, 0.0], [0.0, 0.0, 19.742347]], "positions": [[7.869283, 2.595822, 15.988412], [2.447901, 2.577723, 15.988412], [2.449311, 5.312743, 15.67118], [10.605713, 5.329432, 15.988412], [7.902661, -0.125328, 15.988412], [9.24627, 3.935602, 17.812352], [3.807344, 3.971553, 17.812352], [6.508831, 1.234114, 17.812352], [1.090146, 1.235247, 17.849702], [9.263113, 1.236379, 17.812352], [10.581943, 5.308382, 0.010557], [7.881611, -0.101558, 0.010557], [7.890333, 2.572052, 0.010557], [2.471671, 2.598773, 0.010557], [2.449311, 5.312743, 0.010557], [1.090146, 1.235247, 1.913758], [9.263113, 1.236379, 1.951109], [9.24627, 3.935602, 1.951109], [3.807344, 3.971553, 1.951109], [6.508831, 1.234114, 1.951109], [2.447901, 2.577723, 3.775049], [2.449311, 5.312743, 4.09228], [5.169051, 2.611102, 3.775049], [7.902661, -0.125328, 3.775049], [7.869283, 2.595822, 3.775049], [8.715669, 2.313693, 13.646222], [2.73003, 3.424109, 13.646222], [10.323584, 4.483046, 13.646222], [7.056275, 0.1568, 13.646222], [1.090146, 1.235247, 13.963454], [2.449311, 5.312743, 11.784931], [4.635667, 3.695446, 11.822282], [6.784939, 2.062438, 11.822282], [8.987006, 0.408056, 11.822282], [8.417947, 4.211709, 11.822282], [7.087378, 0.163186, 9.88173], [1.090146, 1.235247, 9.88173], [8.684567, 2.307308, 9.88173], [2.736415, 3.393007, 9.88173], [10.317198, 4.514148, 9.88173], [8.987006, 0.408056, 7.941179], [2.981285, 1.493379, 7.941179], [2.449311, 5.312743, 7.978529], [4.635667, 3.695446, 7.941179], [6.784939, 2.062438, 7.941179], [2.73003, 3.424109, 6.117239], [10.323584, 4.483046, 6.117239], [7.056275, 0.1568, 6.117239], [1.090146, 1.235247, 5.800007], [8.715669, 2.313693, 6.117239], [2.432621, -0.122508, 15.988412], [7.884562, 5.296053, 15.988412], [5.167641, -0.123918, 15.67118], [5.169051, 2.611102, 15.988412], [5.184331, 5.311333, 15.988412], [3.809609, 1.217271, 17.812352], [6.525674, -1.465108, 17.812352], [3.7905, 6.670776, 17.812352], [6.526807, 3.953578, 17.849702], [6.544783, 6.673041, 17.812352], [5.145281, 2.590051, 0.010557], [5.163281, 5.335103, 0.010557], [2.453672, -0.146278, 0.010557], [7.908332, 5.317104, 0.010557], [5.167641, -0.123918, 0.010557], [6.526807, 3.953578, 1.913758], [6.544783, 6.673041, 1.951109], [3.809609, 1.217271, 1.951109], [6.525674, -1.465108, 1.951109], [3.7905, 6.670776, 1.951109], [7.884562, 5.296053, 3.775049], [5.167641, -0.123918, 4.09228], [10.605713, 5.329432, 3.775049], [5.184331, 5.311333, 3.775049], [2.432621, -0.122508, 3.775049], [3.279008, -0.404637, 13.646222], [8.166691, 6.14244, 13.646222], [4.886923, 1.764716, 13.646222], [4.337945, 5.593462, 13.646222], [6.526807, 3.953578, 13.963454], [5.167641, -0.123918, 11.784931], [7.353997, -1.741215, 11.822282], [4.066608, 7.499099, 11.822282], [6.268675, 5.844717, 11.822282], [2.981285, 1.493379, 11.822282], [4.369047, 5.599847, 9.88173], [6.526807, 3.953578, 9.88173], [3.247905, -0.411023, 9.88173], [8.173077, 6.111337, 9.88173], [4.880537, 1.795818, 9.88173], [6.268675, 5.844717, 7.941179], [8.417947, 4.211709, 7.941179], [5.167641, -0.123918, 7.978529], [7.353997, -1.741215, 7.941179], [4.066608, 7.499099, 7.941179], [8.166691, 6.14244, 6.117239], [4.886923, 1.764716, 6.117239], [4.337945, 5.593462, 6.117239], [6.526807, 3.953578, 5.800007], [3.279008, -0.404637, 6.117239]]}, "relaxed_by_dft_angstrom": {"symbols": ["Ir", "Ir", "Ir", "Ir", "Ir", "Ir", "Ir", "Ir", "Ir", "Ir", "Ir", "Ir", "Ir", "Ir", "Ir", "Ir", "Ir", "Ir", "Ir", "Ir", "Ir", "Ir", "Ir", "Ir", "Ir", "Ir", "Ir", "Ir", "Ir", "Ir", "Ir", "Ir", "Ir", "Ir", "Ir", "Ir", "Ir", "Ir", "Ir", "Ir", "Ir", "Ir", "Ir", "Ir", "Ir", "Ir", "Ir", "Ir", "Ir", "Ir", "Ir", "Ir", "Ir", "Ir", "Ir", "Ir", "Ir", "Ir", "Ir", "Ir", "Ir", "Ir", "Ir", "Ir", "Ir", "Ir", "Ir", "Ir", "Ir", "Ir", "Ir", "Ir", "Ir", "Ir", "Ir", "Ir", "Ir", "Ir", "Ir", "Ir", "Ir", "Ir", "Ir", "Ir", "Ir", "Ir", "Ir", "Ir", "Ir", "Ir", "Ir", "Ir", "Ir", "Ir", "Ir", "Ir", "Ir", "Ir", "Ir", "Ir"], "cell": [[8.154992, -2.718331, 0.0], [2.718331, 8.154992, 0.0], [0.0, 0.0, 19.742347]], "positions": [[7.865153, 2.603709, 15.983726], [2.440014, 2.573593, 15.983726], [2.449311, 5.312743, 15.682297], [10.6136, 5.333562, 15.983726], [7.906791, -0.133215, 15.983726], [9.245065, 3.939714, 17.816156], [3.808549, 3.967441, 17.816156], [6.512943, 1.235319, 17.816156], [1.090145, 1.235247, 17.852716], [9.259001, 1.235174, 17.816156], [10.582597, 5.306765, 0.010557], [7.879994, -0.102212, 0.010557], [7.89195, 2.572706, 0.010557], [2.471017, 2.60039, 0.010557], [2.449311, 5.312743, 0.010557], [1.090145, 1.235247, 1.910745], [9.259001, 1.235174, 1.947305], [9.245065, 3.939714, 1.947305], [3.808549, 3.967441, 1.947305], [6.512943, 1.235319, 1.947305], [2.440014, 2.573593, 3.779735], [2.449311, 5.312743, 4.081163], [5.176938, 2.615231, 3.779735], [7.906791, -0.133215, 3.779735], [7.865153, 2.603709, 3.779735], [8.723705, 2.317525, 13.650908], [2.726198, 3.432145, 13.650908], [10.327416, 4.47501, 13.650908], [7.04824, 0.152968, 13.650908], [1.090145, 1.235247, 13.952337], [2.449311, 5.312743, 11.781919], [4.632236, 3.692879, 11.818478], [6.787506, 2.059006, 11.818478], [8.984439, 0.411487, 11.818478], [8.421378, 4.214276, 11.818478], [7.088279, 0.161693, 9.88173], [1.090145, 1.235247, 9.88173], [8.683665, 2.308801, 9.88173], [2.734922, 3.392105, 9.88173], [10.318692, 4.51505, 9.88173], [8.984439, 0.411487, 7.944983], [2.984717, 1.495946, 7.944983], [2.449311, 5.312743, 7.981542], [4.632236, 3.692879, 7.944983], [6.787506, 2.059006, 7.944983], [2.726198, 3.432145, 6.112553], [10.327416, 4.47501, 6.112553], [7.04824, 0.152968, 6.112553], [1.090145, 1.235247, 5.811124], [8.723705, 2.317525, 6.112553], [2.428492, -0.114621, 15.983726], [7.876675, 5.291924, 15.983726], [5.167641, -0.123918, 15.682297], [5.176938, 2.615231, 15.983726], [5.188461, 5.303446, 15.983726], [3.808404, 1.221383, 17.816156], [6.526879, -1.46922, 17.816156], [3.794613, 6.671981, 17.816156], [6.526807, 3.953578, 17.852716], [6.540671, 6.671836, 17.816156], [5.145935, 2.588434, 0.010557], [5.161664, 5.334449, 0.010557], [2.455289, -0.145625, 0.010557], [7.907679, 5.318721, 0.010557], [5.167641, -0.123918, 0.010557], [6.526807, 3.953578, 1.910745], [6.540671, 6.671836, 1.947305], [3.808404, 1.221383, 1.947305], [6.526879, -1.46922, 1.947305], [3.794613, 6.671981, 1.947305], [7.876675, 5.291924, 3.779735], [5.167641, -0.123918, 4.081163], [10.6136, 5.333562, 3.779735], [5.188461, 5.303446, 3.779735], [2.428492, -0.114621, 3.779735], [3.287043, -0.400805, 13.650908], [8.162859, 6.150475, 13.650908], [4.890755, 1.75668, 13.650908], [4.329909, 5.58963, 13.650908], [6.526807, 3.953578, 13.952337], [5.167641, -0.123918, 11.781919], [7.350566, -1.743783, 11.818478], [4.069175, 7.495668, 11.818478], [6.266108, 5.848149, 11.818478], [2.984717, 1.495946, 11.818478], [4.369949, 5.598354, 9.88173], [6.526807, 3.953578, 9.88173], [3.247004, -0.40953, 9.88173], [8.171584, 6.110436, 9.88173], [4.88203, 1.796719, 9.88173], [6.266108, 5.848149, 7.944983], [8.421378, 4.214276, 7.944983], [5.167641, -0.123918, 7.981542], [7.350566, -1.743783, 7.944983], [4.069175, 7.495668, 7.944983], [8.162859, 6.150475, 6.112553], [4.890755, 1.75668, 6.112553], [4.329909, 5.58963, 6.112553], [6.526807, 3.953578, 5.811124], [3.287043, -0.400805, 6.112553]]}}, {"cell": "Σ5(100) twist boundary with one Mn", "site": "in place of one Ir, 0.0 Å from site 2, 12 neighbours at 2.76–2.85 Å and the next at 3.83, +3.9 µB", "energy_from_the_grain_eV": -0.207, "dft_version": "0.2.0", "k_mesh": [4, 4, 2], "energy_eV": -1186815.9013785275, "stress_GPa": [[1.0295, 0.0, -0.0], [0.0, 1.0295, 0.0], [-0.0, 0.0, -0.1499]], "total_site_moment_bohr_magnetons": 3.42, "start_made_by": "relaxation in the learned potential PET-OMat", "start_angstrom": {"symbols": ["Ir", "Ir", "Ir", "Ir", "Ir", "Ir", "Ir", "Ir", "Ir", "Ir", "Ir", "Ir", "Ir", "Ir", "Ir", "Ir", "Ir", "Ir", "Ir", "Ir", "Ir", "Ir", "Ir", "Ir", "Ir", "Ir", "Ir", "Ir", "Ir", "Ir", "Ir", "Ir", "Ir", "Ir", "Ir", "Ir", "Ir", "Ir", "Ir", "Ir", "Ir", "Ir", "Ir", "Ir", "Ir", "Ir", "Ir", "Ir", "Mn", "Ir", "Ir", "Ir", "Ir", "Ir", "Ir", "Ir", "Ir", "Ir", "Ir", "Ir", "Ir", "Ir", "Ir", "Ir", "Ir", "Ir", "Ir", "Ir", "Ir", "Ir", "Ir", "Ir", "Ir", "Ir", "Ir", "Ir", "Ir", "Ir", "Ir", "Ir", "Ir", "Ir", "Ir", "Ir", "Ir", "Ir", "Ir", "Ir", "Ir", "Ir", "Ir", "Ir", "Ir", "Ir", "Ir", "Ir", "Ir", "Ir", "Ir", "Ir"], "cell": [[8.154992, -2.718331, 0.0], [2.718331, 8.154992, 0.0], [0.0, 0.0, 19.742347]], "positions": [[7.866737, 2.608087, 15.989037], [2.441155, 2.576996, 15.988109], [2.450028, 5.316212, 15.685687], [10.613894, 5.337097, 15.988109], [7.907574, -0.129323, 15.988109], [9.245015, 3.945385, 17.822497], [3.810034, 3.968707, 17.822497], [6.515863, 1.239555, 17.822497], [1.090863, 1.238716, 17.857062], [9.259977, 1.23884, 17.821291], [10.582993, 5.311611, 0.017142], [7.882089, -0.098421, 0.017142], [7.897041, 2.579853, 0.018063], [2.472056, 2.602482, 0.017142], [2.450028, 5.316212, 0.013027], [1.090863, 1.238716, 1.926203], [9.260642, 1.238116, 1.956612], [9.240792, 3.940166, 1.948005], [3.814258, 3.973927, 1.948005], [6.510644, 1.243779, 1.948005], [2.433046, 2.574835, 3.784755], [2.450028, 5.316212, 4.083596], [5.177697, 2.617322, 3.786177], [7.909735, -0.137432, 3.784755], [7.867247, 2.607219, 3.786177], [8.722312, 2.319909, 13.654921], [2.72656, 3.436457, 13.654976], [10.328488, 4.477635, 13.654976], [7.048114, 0.156081, 13.654976], [1.090863, 1.238716, 13.955875], [2.450028, 5.316212, 11.787177], [4.631853, 3.70043, 11.820983], [6.784142, 2.061374, 11.820983], [8.984414, 0.414915, 11.821527], [8.423195, 4.213663, 11.820983], [7.090862, 0.164725, 9.88464], [1.090863, 1.238716, 9.883125], [8.6845, 2.319133, 9.890573], [2.735202, 3.393707, 9.88464], [10.319847, 4.520386, 9.88464], [8.987253, 0.408392, 7.945256], [2.978871, 1.497318, 7.945256], [2.450028, 5.316212, 7.9839], [4.630426, 3.697423, 7.948796], [6.787148, 2.059948, 7.948796], [2.72554, 3.426289, 6.111885], [10.329508, 4.487804, 6.111885], [7.058283, 0.155061, 6.111885], [1.090863, 1.238716, 5.834495], [8.725199, 2.307668, 6.117306], [2.429144, -0.111575, 15.988109], [7.876482, 5.296259, 15.989037], [5.168359, -0.12045, 15.685687], [5.178565, 2.617832, 15.989037], [5.188311, 5.306006, 15.989037], [3.809318, 1.224593, 17.821291], [6.527399, -1.465493, 17.821291], [3.795071, 6.675252, 17.821291], [6.527524, 3.957046, 17.857358], [6.539185, 6.674537, 17.822497], [5.150331, 2.587529, 0.018063], [5.158007, 5.334239, 0.018063], [2.454628, -0.142478, 0.017142], [7.904717, 5.326563, 0.018063], [5.168359, -0.12045, 0.013027], [6.527524, 3.957046, 1.918117], [6.544404, 6.670314, 1.948005], [3.808595, 1.223928, 1.956612], [6.528122, -1.464828, 1.956612], [3.794406, 6.675975, 1.956612], [7.87735, 5.296769, 3.786177], [5.168359, -0.12045, 4.083596], [10.622003, 5.339257, 3.784755], [5.187801, 5.306873, 3.786177], [2.426983, -0.103466, 3.784755], [3.288604, -0.396981, 13.654976], [8.164661, 6.151833, 13.654921], [4.890387, 1.762259, 13.654921], [4.332737, 5.594184, 13.654921], [6.527524, 3.957046, 13.959262], [5.168359, -0.12045, 11.787177], [7.351324, -1.741057, 11.821527], [4.070634, 7.499177, 11.821527], [6.270906, 5.852718, 11.820983], [2.985394, 1.500158, 11.821527], [4.370548, 5.59496, 9.890573], [6.527524, 3.957046, 9.888205], [3.245855, -0.405624, 9.88464], [8.165439, 6.114024, 9.890573], [4.889609, 1.800069, 9.890573], [6.2679, 5.854144, 7.948796], [8.424622, 4.21667, 7.948796], [5.168359, -0.12045, 7.9839], [7.357847, -1.738217, 7.945256], [4.067795, 7.505701, 7.945256], [8.176902, 6.15472, 6.117306], [4.878147, 1.759371, 6.117306], [4.329849, 5.606425, 6.117306], [6.527524, 3.957046, 5.818852], [3.278435, -0.39596, 6.111885]]}, "relaxed_by_dft_angstrom": {"symbols": ["Ir", "Ir", "Ir", "Ir", "Ir", "Ir", "Ir", "Ir", "Ir", "Ir", "Ir", "Ir", "Ir", "Ir", "Ir", "Ir", "Ir", "Ir", "Ir", "Ir", "Ir", "Ir", "Ir", "Ir", "Ir", "Ir", "Ir", "Ir", "Ir", "Ir", "Ir", "Ir", "Ir", "Ir", "Ir", "Ir", "Ir", "Ir", "Ir", "Ir", "Ir", "Ir", "Ir", "Ir", "Ir", "Ir", "Ir", "Ir", "Mn", "Ir", "Ir", "Ir", "Ir", "Ir", "Ir", "Ir", "Ir", "Ir", "Ir", "Ir", "Ir", "Ir", "Ir", "Ir", "Ir", "Ir", "Ir", "Ir", "Ir", "Ir", "Ir", "Ir", "Ir", "Ir", "Ir", "Ir", "Ir", "Ir", "Ir", "Ir", "Ir", "Ir", "Ir", "Ir", "Ir", "Ir", "Ir", "Ir", "Ir", "Ir", "Ir", "Ir", "Ir", "Ir", "Ir", "Ir", "Ir", "Ir", "Ir", "Ir"], "cell": [[8.154992, -2.718331, 0.0], [2.718331, 8.154992, 0.0], [0.0, 0.0, 19.742347]], "positions": [[7.867869, 2.60763, 15.990412], [2.44192, 2.576638, 15.987518], [2.450028, 5.316212, 15.685543], [10.613128, 5.337455, 15.987518], [7.907933, -0.128558, 15.987518], [9.246388, 3.945809, 17.821175], [3.80866, 3.968283, 17.821175], [6.516287, 1.238182, 17.821175], [1.090863, 1.238716, 17.856349], [9.260172, 1.239097, 17.820713], [10.582401, 5.312257, 0.015553], [7.882735, -0.097831, 0.015553], [7.895624, 2.579339, 0.016901], [2.472647, 2.601835, 0.015553], [2.450028, 5.316212, 0.013056], [1.090863, 1.238716, 1.926955], [9.26316, 1.23981, 1.955888], [9.239493, 3.941191, 1.945236], [3.815556, 3.972902, 1.945236], [6.511668, 1.245078, 1.945236], [2.439761, 2.583129, 3.778399], [2.450028, 5.316212, 4.084725], [5.179468, 2.61527, 3.7864], [7.901441, -0.130717, 3.778399], [7.869301, 2.60899, 3.7864], [8.722236, 2.321213, 13.656085], [2.727087, 3.437054, 13.654816], [10.327961, 4.477039, 13.654816], [7.047517, 0.156609, 13.654816], [1.090863, 1.238716, 13.954058], [2.450028, 5.316212, 11.787115], [4.633043, 3.698852, 11.823232], [6.785719, 2.062565, 11.823232], [8.983663, 0.415922, 11.821478], [8.422005, 4.215241, 11.823232], [7.091475, 0.166232, 9.885436], [1.090863, 1.238716, 9.886175], [8.68508, 2.322403, 9.891937], [2.73671, 3.393095, 9.885436], [10.318338, 4.520997, 9.885436], [8.991054, 0.410869, 7.950589], [2.981347, 1.493516, 7.950589], [2.450028, 5.316212, 7.983017], [4.627555, 3.702391, 7.949638], [6.782179, 2.057077, 7.949638], [2.737957, 3.433989, 6.108927], [10.317091, 4.480103, 6.108927], [7.050581, 0.167479, 6.108927], [1.090863, 1.238716, 5.829603], [8.719453, 2.300058, 6.120212], [2.428785, -0.112342, 15.987518], [7.876941, 5.297391, 15.990412], [5.168359, -0.12045, 15.685543], [5.178108, 2.616701, 15.990412], [5.187179, 5.306463, 15.990412], [3.809575, 1.224398, 17.820713], [6.527142, -1.465298, 17.820713], [3.794876, 6.674995, 17.820713], [6.527524, 3.957046, 17.855501], [6.538761, 6.67591, 17.821175], [5.149817, 2.588946, 0.016901], [5.159424, 5.334753, 0.016901], [2.453982, -0.143069, 0.015553], [7.905231, 5.325146, 0.016901], [5.168359, -0.12045, 0.013056], [6.527524, 3.957046, 1.917376], [6.54338, 6.669015, 1.945236], [3.810288, 1.221411, 1.955888], [6.52643, -1.46231, 1.955888], [3.791889, 6.674283, 1.955888], [7.875581, 5.298823, 3.7864], [5.168359, -0.12045, 4.084725], [10.615287, 5.330963, 3.778399], [5.185748, 5.305103, 3.7864], [2.435276, -0.110183, 3.778399], [3.289201, -0.397509, 13.654816], [8.163358, 6.151758, 13.656085], [4.891691, 1.762334, 13.656085], [4.332812, 5.59288, 13.656085], [6.527524, 3.957046, 13.963273], [5.168359, -0.12045, 11.787115], [7.350317, -1.741807, 11.821478], [4.071385, 7.498171, 11.821478], [6.26933, 5.851527, 11.823232], [2.9864, 1.500907, 11.821478], [4.369968, 5.591689, 9.891937], [6.527524, 3.957046, 9.892085], [3.245242, -0.407132, 9.885436], [8.162167, 6.114602, 9.891937], [4.892881, 1.79949, 9.891937], [6.272869, 5.857015, 7.949638], [8.427493, 4.211701, 7.949638], [5.168359, -0.12045, 7.983017], [7.35537, -1.734416, 7.950589], [4.063994, 7.503223, 7.950589], [8.184512, 6.148975, 6.120212], [4.870536, 1.765118, 6.120212], [4.335596, 5.614034, 6.120212], [6.527524, 3.957046, 5.825071], [3.286136, -0.408379, 6.108927]]}}, {"cell": "Σ5(100) twist boundary with one Mn", "site": "in place of one Ir, 0.0 Å from site 3, with like sites only 2.70 Å apart, 12 neighbours at 2.63–2.86 Å and the next at 3.79, +3.5 µB", "energy_from_the_grain_eV": -0.071, "dft_version": "0.2.0", "k_mesh": [4, 4, 2], "energy_eV": -1186815.764850464, "stress_GPa": [[1.3712, 0.0051, 0.0337], [0.0051, 1.3559, -0.143], [0.0337, -0.143, 0.2436]], "total_site_moment_bohr_magnetons": 2.83, "start_made_by": "relaxation in the learned potential PET-OMat", "start_angstrom": {"symbols": ["Ir", "Ir", "Ir", "Ir", "Ir", "Ir", "Ir", "Ir", "Ir", "Ir", "Ir", "Ir", "Ir", "Ir", "Ir", "Ir", "Ir", "Ir", "Ir", "Ir", "Ir", "Ir", "Ir", "Ir", "Ir", "Ir", "Ir", "Ir", "Ir", "Ir", "Ir", "Ir", "Mn", "Ir", "Ir", "Ir", "Ir", "Ir", "Ir", "Ir", "Ir", "Ir", "Ir", "Ir", "Ir", "Ir", "Ir", "Ir", "Ir", "Ir", "Ir", "Ir", "Ir", "Ir", "Ir", "Ir", "Ir", "Ir", "Ir", "Ir", "Ir", "Ir", "Ir", "Ir", "Ir", "Ir", "Ir", "Ir", "Ir", "Ir", "Ir", "Ir", "Ir", "Ir", "Ir", "Ir", "Ir", "Ir", "Ir", "Ir", "Ir", "Ir", "Ir", "Ir", "Ir", "Ir", "Ir", "Ir", "Ir", "Ir", "Ir", "Ir", "Ir", "Ir", "Ir", "Ir", "Ir", "Ir", "Ir", "Ir"], "cell": [[8.154992, -2.718331, 0.0], [2.718331, 8.154992, 0.0], [0.0, 0.0, 19.742347]], "positions": [[7.86441, 2.61051, 15.979583], [2.439408, 2.579145, 15.985424], [2.447635, 5.319869, 15.689517], [10.613498, 5.342374, 15.98302], [7.907487, -0.123212, 15.981073], [9.245513, 3.944693, 17.816389], [3.809899, 3.971331, 17.817272], [6.512043, 1.240924, 17.815062], [1.090624, 1.241495, 17.85393], [9.258465, 1.241659, 17.816086], [10.584237, 5.311462, 0.014106], [7.880322, -0.09697, 0.013467], [7.892666, 2.578232, 0.013119], [2.472073, 2.605617, 0.013708], [2.450172, 5.317484, 0.013812], [1.090894, 1.24008, 1.915798], [9.2598, 1.239684, 1.951343], [9.246129, 3.94405, 1.951807], [3.810524, 3.972238, 1.951399], [6.514543, 1.240261, 1.952515], [2.441932, 2.5795, 3.784407], [2.450055, 5.319782, 4.088881], [5.178283, 2.619557, 3.786571], [7.909655, -0.129147, 3.786459], [7.86794, 2.608276, 3.785835], [8.694744, 2.318386, 13.632705], [2.726117, 3.43729, 13.654808], [10.321703, 4.480806, 13.65288], [7.049272, 0.172475, 13.633721], [1.096354, 1.243571, 13.952159], [2.427107, 5.316842, 11.791783], [4.652687, 3.6874, 11.830818], [6.782311, 2.053836, 11.821801], [8.97174, 0.418496, 11.82207], [8.406706, 4.195876, 11.826649], [7.088903, 0.167064, 9.891241], [1.093588, 1.237676, 9.887766], [8.671225, 2.304375, 9.896007], [2.740561, 3.392386, 9.891365], [10.315677, 4.516771, 9.889755], [8.984754, 0.412505, 7.954616], [2.982385, 1.497232, 7.950552], [2.452111, 5.312186, 7.99125], [4.634095, 3.690792, 7.955034], [6.789136, 2.059075, 7.959377], [2.727493, 3.433732, 6.118993], [10.327563, 4.482052, 6.123239], [7.050026, 0.154306, 6.121213], [1.097433, 1.238096, 5.819484], [8.72384, 2.320834, 6.120789], [2.431871, -0.108805, 15.985608], [7.878007, 5.300751, 15.987093], [5.173131, -0.117838, 15.680931], [5.176798, 2.619584, 15.977413], [5.19035, 5.310711, 15.986796], [3.809156, 1.228362, 17.817672], [6.52947, -1.462416, 17.818058], [3.794835, 6.676978, 17.815569], [6.527346, 3.959262, 17.852349], [6.541261, 6.677765, 17.819852], [5.147897, 2.594377, 0.013685], [5.162991, 5.340075, 0.013844], [2.454991, -0.140261, 0.013023], [7.908858, 5.323632, 0.013324], [5.169004, -0.118053, 0.014481], [6.528146, 3.958262, 1.915802], [6.541327, 6.676696, 1.951388], [3.809185, 1.226408, 1.951653], [6.5281, -1.464815, 1.952377], [3.796205, 6.676927, 1.952226], [7.878211, 5.296903, 3.785113], [5.169493, -0.118948, 4.088478], [10.615899, 5.337938, 3.786884], [5.189535, 5.308036, 3.787011], [2.432111, -0.109973, 3.785574], [3.293577, -0.402036, 13.653539], [8.160922, 6.15484, 13.650849], [4.91793, 1.763539, 13.631397], [4.320913, 5.591418, 13.655685], [6.522246, 3.959982, 13.946971], [5.178582, -0.108138, 11.78234], [7.351195, -1.726896, 11.825798], [4.06823, 7.500189, 11.826413], [6.266284, 5.834379, 11.82564], [3.004664, 1.497975, 11.82771], [4.368159, 5.59685, 9.893534], [6.527859, 3.941218, 9.902672], [3.2492, -0.411213, 9.890774], [8.171899, 6.111039, 9.889837], [4.900935, 1.797951, 9.904599], [6.26748, 5.850265, 7.956178], [8.419248, 4.213475, 7.955422], [5.168578, -0.121033, 7.99144], [7.352098, -1.74947, 7.94949], [4.071076, 7.494904, 7.954127], [8.162132, 6.152059, 6.119765], [4.891873, 1.757077, 6.121517], [4.325299, 5.589115, 6.122951], [6.524303, 3.95624, 5.818566], [3.287885, -0.406827, 6.12146]]}, "relaxed_by_dft_angstrom": {"symbols": ["Ir", "Ir", "Ir", "Ir", "Ir", "Ir", "Ir", "Ir", "Ir", "Ir", "Ir", "Ir", "Ir", "Ir", "Ir", "Ir", "Ir", "Ir", "Ir", "Ir", "Ir", "Ir", "Ir", "Ir", "Ir", "Ir", "Ir", "Ir", "Ir", "Ir", "Ir", "Ir", "Mn", "Ir", "Ir", "Ir", "Ir", "Ir", "Ir", "Ir", "Ir", "Ir", "Ir", "Ir", "Ir", "Ir", "Ir", "Ir", "Ir", "Ir", "Ir", "Ir", "Ir", "Ir", "Ir", "Ir", "Ir", "Ir", "Ir", "Ir", "Ir", "Ir", "Ir", "Ir", "Ir", "Ir", "Ir", "Ir", "Ir", "Ir", "Ir", "Ir", "Ir", "Ir", "Ir", "Ir", "Ir", "Ir", "Ir", "Ir", "Ir", "Ir", "Ir", "Ir", "Ir", "Ir", "Ir", "Ir", "Ir", "Ir", "Ir", "Ir", "Ir", "Ir", "Ir", "Ir", "Ir", "Ir", "Ir", "Ir"], "cell": [[8.154992, -2.718331, 0.0], [2.718331, 8.154992, 0.0], [0.0, 0.0, 19.742347]], "positions": [[7.864009, 2.612942, 15.981784], [2.439692, 2.580024, 15.987956], [2.448843, 5.3224, 15.688074], [10.610025, 5.343469, 15.986022], [7.905211, -0.118654, 15.986281], [9.244117, 3.944308, 17.816999], [3.807571, 3.972918, 17.81849], [6.508098, 1.242628, 17.816624], [1.087956, 1.241561, 17.854853], [9.255523, 1.240116, 17.817518], [10.581753, 5.31105, 0.014193], [7.878822, -0.095979, 0.014729], [7.890014, 2.578657, 0.013709], [2.469618, 2.605189, 0.013837], [2.447003, 5.317196, 0.013664], [1.087894, 1.239407, 1.915054], [9.258327, 1.239697, 1.95248], [9.244409, 3.944052, 1.95193], [3.807777, 3.971224, 1.95151], [6.512173, 1.240653, 1.952517], [2.439885, 2.579034, 3.782742], [2.449582, 5.317627, 4.083398], [5.175274, 2.618051, 3.786401], [7.905753, -0.128612, 3.785051], [7.865405, 2.608095, 3.786344], [8.713568, 2.321493, 13.644766], [2.727167, 3.433894, 13.656446], [10.325931, 4.483469, 13.653195], [7.05445, 0.15933, 13.644476], [1.0954, 1.240848, 13.954031], [2.429077, 5.318439, 11.788977], [4.641753, 3.692851, 11.832847], [6.788957, 2.075096, 11.838464], [8.979364, 0.4114, 11.828384], [8.422537, 4.203369, 11.823676], [7.091041, 0.16056, 9.881068], [1.097082, 1.239687, 9.885179], [8.682459, 2.304606, 9.881898], [2.743686, 3.391778, 9.8885], [10.315396, 4.520004, 9.886315], [8.986739, 0.41051, 7.951395], [2.98235, 1.499767, 7.948507], [2.457821, 5.309889, 7.987036], [4.638291, 3.692102, 7.950629], [6.792248, 2.058401, 7.960475], [2.729696, 3.432164, 6.115197], [10.330839, 4.485383, 6.12325], [7.054154, 0.152351, 6.120288], [1.101469, 1.234186, 5.816204], [8.72788, 2.321619, 6.11925], [2.427704, -0.107811, 15.984735], [7.877309, 5.304286, 15.992364], [5.16806, -0.116951, 15.689834], [5.176116, 2.624204, 15.977467], [5.187694, 5.315354, 15.990696], [3.807493, 1.227889, 17.817408], [6.527505, -1.460752, 17.82028], [3.791075, 6.677381, 17.817042], [6.526371, 3.959963, 17.855136], [6.541235, 6.679821, 17.821315], [5.144045, 2.594399, 0.012866], [5.160482, 5.34056, 0.013694], [2.453395, -0.140383, 0.013164], [7.906749, 5.323782, 0.014379], [5.166825, -0.117217, 0.014836], [6.525637, 3.958798, 1.916038], [6.540061, 6.676866, 1.950771], [3.807842, 1.226086, 1.951928], [6.526122, -1.464626, 1.952564], [3.792984, 6.676056, 1.951288], [7.874881, 5.296224, 3.783878], [5.168014, -0.120969, 4.088347], [10.613279, 5.336014, 3.785897], [5.185441, 5.308389, 3.783727], [2.429494, -0.111489, 3.783831], [3.290096, -0.404971, 13.655007], [8.165743, 6.148927, 13.655267], [4.89907, 1.753375, 13.644846], [4.320721, 5.59109, 13.657629], [6.517453, 3.97077, 13.960075], [5.173144, -0.122139, 11.786655], [7.356599, -1.722005, 11.825112], [4.070166, 7.498052, 11.823365], [6.268548, 5.825002, 11.82861], [3.010483, 1.492794, 11.824684], [4.369869, 5.595545, 9.892085], [6.52868, 3.949492, 9.888926], [3.253046, -0.415906, 9.887123], [8.17364, 6.107646, 9.887124], [4.89485, 1.790112, 9.893971], [6.270424, 5.854047, 7.95087], [8.420152, 4.212902, 7.948849], [5.169474, -0.118599, 7.98777], [7.352098, -1.751582, 7.948535], [4.074256, 7.495386, 7.95258], [8.16728, 6.15305, 6.11564], [4.89287, 1.757586, 6.12042], [4.329407, 5.593142, 6.120769], [6.525338, 3.956686, 5.824157], [3.28918, -0.405116, 6.119363]]}}, {"cell": "Σ5(100) twist boundary with one Mn", "site": "in place of one Ir, 0.0 Å from site 4, 12 neighbours at 2.70–2.72 Å and the next at 3.82, +3.5 µB", "energy_from_the_grain_eV": 0.141, "dft_version": "0.2.0", "k_mesh": [4, 4, 2], "energy_eV": -1186815.5528149423, "stress_GPa": [[1.3817, 0.0, -0.0], [0.0, 1.3817, -0.0], [-0.0, -0.0, 0.1515]], "total_site_moment_bohr_magnetons": 2.05, "start_made_by": "relaxation in the learned potential PET-OMat", "start_angstrom": {"symbols": ["Ir", "Ir", "Ir", "Ir", "Ir", "Ir", "Ir", "Ir", "Ir", "Ir", "Ir", "Ir", "Ir", "Ir", "Ir", "Ir", "Ir", "Ir", "Ir", "Ir", "Ir", "Ir", "Ir", "Ir", "Ir", "Ir", "Ir", "Ir", "Ir", "Ir", "Ir", "Ir", "Ir", "Ir", "Ir", "Ir", "Ir", "Ir", "Ir", "Ir", "Ir", "Ir", "Ir", "Ir", "Ir", "Ir", "Ir", "Ir", "Ir", "Ir", "Ir", "Ir", "Ir", "Ir", "Ir", "Ir", "Ir", "Ir", "Ir", "Ir", "Ir", "Ir", "Ir", "Ir", "Mn", "Ir", "Ir", "Ir", "Ir", "Ir", "Ir", "Ir", "Ir", "Ir", "Ir", "Ir", "Ir", "Ir", "Ir", "Ir", "Ir", "Ir", "Ir", "Ir", "Ir", "Ir", "Ir", "Ir", "Ir", "Ir", "Ir", "Ir", "Ir", "Ir", "Ir", "Ir", "Ir", "Ir", "Ir", "Ir"], "cell": [[8.154992, -2.718331, 0.0], [2.718331, 8.154992, 0.0], [0.0, 0.0, 19.742347]], "positions": [[7.864912, 2.601981, 15.992248], [2.445927, 2.576104, 15.992248], [2.450028, 5.316212, 15.685343], [10.609121, 5.337989, 15.992248], [7.909674, -0.130205, 15.992037], [9.242294, 3.943421, 17.822896], [3.812755, 3.970671, 17.822896], [6.501433, 1.229235, 17.830973], [1.090862, 1.238716, 17.861883], [9.259479, 1.235153, 17.822896], [10.5716, 5.319673, 0.015299], [7.860358, -0.092721, 0.015299], [7.883228, 2.564459, 0.015299], [2.483449, 2.59442, 0.015299], [2.450028, 5.316212, 0.015299], [1.090862, 1.238716, 1.911064], [9.259479, 1.235153, 1.950049], [9.242294, 3.943421, 1.950049], [3.812755, 3.970671, 1.950049], [6.501433, 1.229235, 1.941972], [2.445927, 2.576104, 3.780697], [2.450028, 5.316212, 4.087602], [5.178114, 2.620865, 3.780908], [7.909674, -0.130205, 3.780908], [7.864912, 2.601981, 3.780697], [8.723278, 2.324151, 13.658755], [2.723758, 3.43447, 13.658755], [10.33129, 4.479622, 13.658755], [7.048208, 0.157258, 13.659442], [1.090862, 1.238716, 13.958137], [2.450028, 5.316212, 11.787426], [4.631213, 3.695174, 11.82466], [6.787683, 2.062854, 11.825073], [8.983983, 0.416696, 11.82466], [8.423835, 4.218918, 11.82466], [7.088392, 0.165694, 9.886473], [1.090862, 1.238716, 9.886473], [8.683679, 2.313382, 9.886473], [2.734527, 3.394871, 9.886473], [10.320521, 4.519222, 9.886473], [8.983983, 0.416696, 7.948285], [2.985054, 1.498875, 7.947872], [2.450028, 5.316212, 7.985519], [4.631213, 3.695174, 7.948285], [6.787683, 2.062854, 7.947872], [2.723758, 3.43447, 6.114191], [10.33129, 4.479622, 6.114191], [7.048208, 0.157258, 6.113505], [1.090862, 1.238716, 5.814808], [8.723278, 2.324151, 6.114191], [2.427044, -0.110694, 15.992037], [7.876933, 5.293227, 15.992037], [5.168358, -0.12045, 15.706392], [5.178114, 2.620865, 15.992037], [5.190136, 5.312111, 15.992248], [3.818674, 1.212625, 17.830973], [6.518043, -1.453524, 17.830973], [3.795569, 6.678938, 17.822896], [6.527524, 3.957046, 17.861883], [6.553615, 6.684858, 17.830973], [5.140629, 2.57155, 0.015299], [5.17182, 5.349632, 0.015299], [2.476359, -0.148179, 0.015299], [7.914419, 5.342543, 0.015299], [5.168358, -0.12045, 0.015299], [6.527524, 3.957046, 1.911064], [6.553615, 6.684858, 1.941972], [3.818674, 1.212625, 1.941972], [6.518043, -1.453524, 1.941972], [3.795569, 6.678938, 1.950049], [7.876933, 5.293227, 3.780908], [5.168358, -0.12045, 4.066552], [10.609121, 5.337989, 3.780697], [5.190136, 5.312111, 3.780697], [2.427044, -0.110694, 3.780908], [3.28851, -0.398157, 13.659442], [8.164397, 6.154693, 13.659442], [4.890651, 1.759399, 13.659442], [4.331769, 5.589942, 13.658755], [6.527524, 3.957046, 13.958137], [5.168358, -0.12045, 11.788858], [7.351663, -1.739774, 11.825073], [4.071065, 7.497397, 11.82466], [6.267365, 5.851237, 11.825073], [2.985054, 1.498875, 11.825073], [4.371369, 5.60071, 9.886473], [6.527524, 3.957046, 9.886473], [3.248324, -0.406593, 9.886473], [8.172833, 6.114508, 9.886473], [4.882215, 1.799584, 9.886473], [6.267365, 5.851237, 7.947872], [8.423835, 4.218918, 7.948285], [5.168358, -0.12045, 7.984087], [7.351663, -1.739774, 7.947872], [4.071065, 7.497397, 7.948285], [8.164397, 6.154693, 6.113505], [4.890651, 1.759399, 6.113505], [4.331769, 5.589942, 6.114191], [6.527524, 3.957046, 5.814808], [3.28851, -0.398157, 6.113505]]}, "relaxed_by_dft_angstrom": {"symbols": ["Ir", "Ir", "Ir", "Ir", "Ir", "Ir", "Ir", "Ir", "Ir", "Ir", "Ir", "Ir", "Ir", "Ir", "Ir", "Ir", "Ir", "Ir", "Ir", "Ir", "Ir", "Ir", "Ir", "Ir", "Ir", "Ir", "Ir", "Ir", "Ir", "Ir", "Ir", "Ir", "Ir", "Ir", "Ir", "Ir", "Ir", "Ir", "Ir", "Ir", "Ir", "Ir", "Ir", "Ir", "Ir", "Ir", "Ir", "Ir", "Ir", "Ir", "Ir", "Ir", "Ir", "Ir", "Ir", "Ir", "Ir", "Ir", "Ir", "Ir", "Ir", "Ir", "Ir", "Ir", "Mn", "Ir", "Ir", "Ir", "Ir", "Ir", "Ir", "Ir", "Ir", "Ir", "Ir", "Ir", "Ir", "Ir", "Ir", "Ir", "Ir", "Ir", "Ir", "Ir", "Ir", "Ir", "Ir", "Ir", "Ir", "Ir", "Ir", "Ir", "Ir", "Ir", "Ir", "Ir", "Ir", "Ir", "Ir", "Ir"], "cell": [[8.154992, -2.718331, 0.0], [2.718331, 8.154992, 0.0], [0.0, 0.0, 19.742347]], "positions": [[7.864366, 2.60306, 15.987137], [2.444849, 2.575558, 15.987137], [2.450028, 5.316212, 15.680905], [10.610199, 5.338534, 15.987137], [7.911242, -0.128577, 15.989385], [9.240599, 3.940914, 17.820675], [3.814449, 3.973178, 17.820675], [6.508845, 1.233745, 17.821919], [1.090862, 1.238716, 17.860132], [9.261986, 1.233459, 17.820675], [10.567494, 5.315462, 0.015299], [7.872453, -0.094186, 0.015299], [7.887439, 2.560355, 0.015299], [2.487554, 2.598631, 0.015299], [2.450028, 5.316212, 0.015299], [1.090862, 1.238716, 1.912813], [9.261986, 1.233459, 1.95227], [9.240599, 3.940914, 1.95227], [3.814449, 3.973178, 1.95227], [6.508845, 1.233745, 1.951026], [2.444849, 2.575558, 3.785808], [2.450028, 5.316212, 4.092041], [5.176485, 2.622434, 3.78356], [7.911242, -0.128577, 3.78356], [7.864366, 2.60306, 3.785808], [8.723237, 2.325294, 13.6568], [2.722615, 3.434429, 13.6568], [10.332433, 4.479663, 13.6568], [7.049657, 0.156414, 13.658729], [1.090862, 1.238716, 13.955809], [2.450028, 5.316212, 11.785264], [4.631992, 3.695581, 11.823104], [6.787366, 2.062928, 11.824313], [8.984389, 0.415917, 11.823104], [8.423056, 4.218512, 11.823104], [7.08734, 0.166207, 9.886473], [1.090862, 1.238716, 9.886473], [8.683598, 2.312108, 9.886473], [2.735801, 3.39479, 9.886473], [10.319247, 4.519303, 9.886473], [8.984389, 0.415917, 7.949842], [2.984981, 1.498558, 7.948633], [2.450028, 5.316212, 7.987682], [4.631992, 3.695581, 7.949842], [6.787366, 2.062928, 7.948633], [2.722615, 3.434429, 6.116146], [10.332433, 4.479663, 6.116146], [7.049657, 0.156414, 6.114216], [1.090862, 1.238716, 5.817137], [8.723237, 2.325294, 6.116146], [2.425475, -0.112323, 15.989385], [7.878563, 5.291659, 15.989385], [5.168358, -0.12045, 15.70442], [5.176485, 2.622434, 15.989385], [5.190682, 5.311032, 15.987137], [3.814164, 1.220037, 17.821919], [6.522553, -1.460937, 17.821919], [3.793062, 6.680633, 17.820675], [6.527524, 3.957046, 17.860132], [6.546203, 6.680348, 17.821919], [5.142094, 2.583644, 0.015299], [5.167609, 5.353738, 0.015299], [2.464264, -0.146714, 0.015299], [7.912953, 5.330448, 0.015299], [5.168358, -0.12045, 0.015299], [6.527524, 3.957046, 1.912813], [6.546203, 6.680348, 1.951026], [3.814164, 1.220037, 1.951026], [6.522553, -1.460937, 1.951026], [3.793062, 6.680633, 1.95227], [7.878563, 5.291659, 3.78356], [5.168358, -0.12045, 4.068525], [10.610199, 5.338534, 3.785808], [5.190682, 5.311032, 3.785808], [2.425475, -0.112323, 3.78356], [3.28706, -0.397314, 13.658729], [8.163553, 6.153244, 13.658729], [4.891495, 1.760848, 13.658729], [4.33181, 5.588799, 13.6568], [6.527524, 3.957046, 13.955809], [5.168358, -0.12045, 11.790173], [7.351736, -1.739458, 11.824313], [4.070659, 7.498176, 11.823104], [6.267681, 5.851165, 11.824313], [2.984981, 1.498558, 11.824313], [4.37145, 5.601985, 9.886473], [6.527524, 3.957046, 9.886473], [3.249377, -0.407107, 9.886473], [8.173346, 6.11556, 9.886473], [4.881702, 1.798532, 9.886473], [6.267681, 5.851165, 7.948633], [8.423056, 4.218512, 7.949842], [5.168358, -0.12045, 7.982773], [7.351736, -1.739458, 7.948633], [4.070659, 7.498176, 7.949842], [8.163553, 6.153244, 6.114216], [4.891495, 1.760848, 6.114216], [4.33181, 5.588799, 6.116146], [6.527524, 3.957046, 5.817137], [3.28706, -0.397314, 6.114216]]}}], "run_times": ["r²SCAN equation of state in the DFT code (1 atoms): 7 s on 16 vCPUs (AMD EPYC).", "vibrations with the learned potential PET-OMat (108 atoms): 88 s on 16 vCPUs (AMD EPYC).", "search for sites, and vibrations, with the learned potential PET-OMat, 4 runs (88 to 108 atoms): 65 to 241 s each on 16 vCPUs (AMD EPYC).", "r²SCAN relaxation, 4 runs (88 to 108 atoms): 32 to 170 s each on 16 vCPUs (AMD EPYC, Intel Xeon).", "r²SCAN relaxation, 10 runs (88 to 108 atoms): 242 to 1,699 s each on 60 vCPUs (AMD EPYC, Intel Xeon).", "search for the boundary's structure with the learned potential PET-OMat, 3 runs (88 to 100 atoms): 63 to 69 s each on 16 vCPUs (AMD EPYC)."]}